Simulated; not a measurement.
{"material": "Mo in Pd at 500 K", "family": "solutes at the grain boundaries of liners, plugs and other chip metals", "design": {"metal": "Pd", "solute": "Mo", "kelvin": 500}, "subject": "A solute's segregation to high-angle grain boundaries of a metal", "method": "The DFT code: r²SCAN with PAW at 420 eV and Gaussian smearing of 0.2 eV, extrapolated to none, with spin where the host is Co, and a starting spin on solutes that may keep one. One solute lies in a crystal of 96 to 128 atoms, or at one of three high-angle boundaries in a periodic bicrystal of 80 to 112. The learned potential PET-OMat (or PET-MAD, for Ti, and for O and F in Co, Mo and W) picks up to four sites at each, and DFT relaxes them. The boundaries' widths, the harmonic vibrations and the thermal expansion come from such a potential. White and Coghlan's isotherm combines the sites. Each energy is corrected, from DFT's stress, for the strain that the cell would release if the grain could swell or the boundary widen. The boundary's stiffness is the potential's.", "check_against_measurements": {"summary": "No usable free energy of one solute was found measured in any of these metals, so the checks are on others. On fourteen pairs in Cu, Ni, Al, Pt and Nb, the change between two solutes was 0.28 eV off, against 0.46 for predicting no change, and on ten in Fe it was 0.55 against 0.35, mostly since P and S were 1.1 and 0.7 eV too strong, with nearly every large change in the right direction. The measured values were about 0.6 of ours, so the error grows with the strength. Four pairs in hcp metals were checked, which is too few for a verdict. Ca and Y in Mg (−0.37 and −0.25 eV) were near the −0.32 and −0.27 that we derived from single boundaries' profiles (Mouhib 2024, whose own value from the peak is about −0.16, and Robson 2016). Co and Cr in Zr were too strong by 1.2 and 0.5 eV, against tracer diffusion's −0.07 and 0 (Corvalán Moya 2007), and the cause is unchecked. In an as-grown Ru film, which needn't be at equilibrium, one impurity that segregates in our calculation wasn't enriched at the boundaries (Wang and co-workers). Nothing checks the deepest site or the added volume, and the clean boundaries' energies, which the reports print, failed a check against hot metals, by threefold in W and Mo.", "properties": {"free energy of segregation to the boundaries": {"bar": "unchecked", "least_change_taken_as_resolved": "0.7 eV"}}, "failed": {"a clean boundary's energy": "an error in a change of 0.60 in the logarithm, against a bar of 0.30 and 0.50 for predicting no change"}}, "limits": "Three ordered boundaries stand for a polycrystal's. The sites fill independently, so solutes neither attract nor repel one another, beyond their own images 5 to 10 Å away. Whether the solute would dissolve or precipitate isn't tested. A site is set aside if the boundary rebuilds around it and stays so without the solute. In the small cell one grain can slide about 1 Å towards a solute. Such sites are kept, and their number is rough. A solute with no preference comes out near −0.05 eV, since the sites that are counted can make several monolayers. The boundaries in Ti, hcp Co and Au include twins or other boundaries of low energy, since some that are more general rebuild in the potential. r²SCAN in the DFT code gives hcp Co a fault of −75 mJ/m², against a measured 27 (Korner 1983), and magnetises Pd, which is held nonmagnetic here. The causes are unchecked. A solute with spin starts from one state in each cell, and no lower one is sought. In test cells of non-magnetic metals, of which only Cu's had a grain boundary, other starts lowered none by more than 0.13 eV, except Co in Au (0.7 eV). At the twist boundaries of Ti and hcp Co, the k-mesh lacks some of the cell's symmetry along its long axis, which the DFT code may warn of. The effect wasn't measured.", "values": [{"property": "volume that one dissolved atom adds", "value": -0.662, "unit": "Å³"}, {"property": "free energy of segregation to the boundaries", "value": -0.216, "unit": "eV"}, {"property": "segregation energy at the deepest site that was calculated", "value": -0.5, "unit": "eV"}], "free_energy_of_segregation_eV_by_kelvin": {"400": -0.237, "500": -0.216, "600": -0.207, "700": -0.202, "800": -0.2, "900": -0.203}, "report": "Pd is fcc here, with a = 3.908 Å and a bulk modulus of 184 GPa.\nIn the grain, Mo (in place of one Pd, 12 neighbours at 2.72 Å and the next at 3.91) changes the volume by -0.66 Å³, or -4% of one Pd atom's. The learned potential PET-OMat relaxed that cell, and r²SCAN's forces on it were too small to ask for a further step.\nThe energy to move one Mo from the grain to each site, without vibrations, so that a negative one attracts it. The learned potential PET-OMat picked and first relaxed these sites, and r²SCAN in the DFT code relaxed them further wherever its forces asked for that. A site's number names a place in that clean boundary, and is the same for every solute in this metal. Its count can take in other sites that are nearly alike.\n  Σ5(210) tilt, clean 0.96 J/m² at 0 K:\n    -0.50 eV, counted as 5.9 sites/nm² (in place of one Pd, 0.3 Å from site 1, 9 neighbours at 2.39–2.61 Å and the next at 3.59)\n    -0.43 eV, counted as 5.9 sites/nm² (in place of one Pd, 0.4 Å from site 2, 9 neighbours at 2.38–2.65 Å and the next at 3.46)\n    -0.02 eV, counted as 5.9 sites/nm² (interstitial, 9 neighbours at 2.38–2.67 Å and the next at 3.19)\n    +0.07 eV, counted as 11.7 sites/nm² (in place of one Pd, 0.0 Å from site 6, 12 neighbours at 2.62–2.84 Å and the next at 3.83)\n  Σ9(221) tilt, clean 0.80 J/m² at 0 K:\n    -0.13 eV, counted as 8.7 sites/nm² (in place of one Pd, 0.1 Å from site 1, with like sites only 2.76 Å apart, 10 neighbours at 2.46–2.76 Å and the next at 3.81)\n    +0.04 eV, counted as 8.7 sites/nm² (in place of one Pd, 0.0 Å from site 8, with like sites only 2.76 Å apart, 12 neighbours at 2.67–2.77 Å and the next at 3.89)\n    +0.12 eV, counted as 8.7 sites/nm² (in place of one Pd, 0.0 Å from site 10, with like sites only 2.76 Å apart, 12 neighbours at 2.66–2.76 Å and the next at 3.87)\n  Σ5(100) twist, clean 0.73 J/m² at 0 K:\n    -0.02 eV, counted as 21.0 sites/nm² (in place of one Pd, 0.4 Å from site 1, with like sites only 2.55 Å apart, 9 neighbours at 2.44–2.62 Å and the next at 3.38)\n    +0.00 eV, counted as 21.0 sites/nm² (in place of one Pd, 0.0 Å from site 3, with like sites only 2.72 Å apart, 12 neighbours at 2.66–2.82 Å and the next at 3.89)\n    +0.11 eV, counted as 5.2 sites/nm² (in place of one Pd, 0.0 Å from site 4, 12 neighbours at 2.68–2.74 Å and the next at 3.86)\n    +0.49 eV, counted as 10.5 sites/nm² (interstitial, with like sites only 2.68 Å apart, 9 neighbours at 2.40–2.56 Å and the next at 3.46)\nTo the three boundaries together, at 500 K and a quarter of a monolayer, the free energy of segregation is -0.22 eV. It would be -0.28 without the vibrations and thermal expansion, which are the learned potential's, on the structures that it relaxed.", "cells": [{"cell": "clean grain", "k_mesh": [6, 6, 6], "energy_eV": -754458.8097940629, "stress_GPa": [[-0.1881, 0.0, 0.0], [0.0, -0.1881, -0.0], [0.0, -0.0, -0.1881]], "total_site_moment_bohr_magnetons": 0.0, "start_made_by": "the ideal lattice", "start_angstrom": {"symbols": ["Pd", "Pd", "Pd", "Pd", "Pd", "Pd", "Pd", "Pd", "Pd", "Pd", "Pd", "Pd", "Pd", "Pd", "Pd", "Pd", "Pd", "Pd", "Pd", "Pd", "Pd", "Pd", "Pd", "Pd", "Pd", "Pd", "Pd", "Pd", "Pd", "Pd", "Pd", "Pd", "Pd", "Pd", "Pd", "Pd", "Pd", "Pd", "Pd", "Pd", "Pd", "Pd", "Pd", "Pd", "Pd", "Pd", "Pd", "Pd", "Pd", "Pd", "Pd", "Pd", "Pd", "Pd", "Pd", "Pd", "Pd", "Pd", "Pd", "Pd", "Pd", "Pd", "Pd", "Pd", "Pd", "Pd", "Pd", "Pd", "Pd", "Pd", "Pd", "Pd", "Pd", "Pd", "Pd", "Pd", "Pd", "Pd", "Pd", "Pd", "Pd", "Pd", "Pd", "Pd", "Pd", "Pd", "Pd", "Pd", "Pd", "Pd", "Pd", "Pd", "Pd", "Pd", "Pd", "Pd", "Pd", "Pd", "Pd", "Pd", "Pd", "Pd", "Pd", "Pd", "Pd", "Pd", "Pd", "Pd"], "cell": [[11.7243, 0.0, 0.0], [0.0, 11.7243, 0.0], [0.0, 0.0, 11.7243]], "positions": [[0.0, 0.0, 0.0], [0.0, 1.95405, 1.95405], [1.95405, 0.0, 1.95405], [1.95405, 1.95405, 0.0], [0.0, 0.0, 3.9081], [0.0, 1.95405, 5.86215], [1.95405, 0.0, 5.86215], [1.95405, 1.95405, 3.9081], [0.0, 0.0, 7.8162], [0.0, 1.95405, 9.77025], [1.95405, 0.0, 9.77025], [1.95405, 1.95405, 7.8162], [0.0, 3.9081, 0.0], [0.0, 5.86215, 1.95405], [1.95405, 3.9081, 1.95405], [1.95405, 5.86215, 0.0], [0.0, 3.9081, 3.9081], [0.0, 5.86215, 5.86215], [1.95405, 3.9081, 5.86215], [1.95405, 5.86215, 3.9081], [0.0, 3.9081, 7.8162], [0.0, 5.86215, 9.77025], [1.95405, 3.9081, 9.77025], [1.95405, 5.86215, 7.8162], [0.0, 7.8162, 0.0], [0.0, 9.77025, 1.95405], [1.95405, 7.8162, 1.95405], [1.95405, 9.77025, 0.0], [0.0, 7.8162, 3.9081], [0.0, 9.77025, 5.86215], [1.95405, 7.8162, 5.86215], [1.95405, 9.77025, 3.9081], [0.0, 7.8162, 7.8162], [0.0, 9.77025, 9.77025], [1.95405, 7.8162, 9.77025], [1.95405, 9.77025, 7.8162], [3.9081, 0.0, 0.0], [3.9081, 1.95405, 1.95405], [5.86215, 0.0, 1.95405], [5.86215, 1.95405, 0.0], [3.9081, 0.0, 3.9081], [3.9081, 1.95405, 5.86215], [5.86215, 0.0, 5.86215], [5.86215, 1.95405, 3.9081], [3.9081, 0.0, 7.8162], [3.9081, 1.95405, 9.77025], [5.86215, 0.0, 9.77025], [5.86215, 1.95405, 7.8162], [3.9081, 3.9081, 0.0], [3.9081, 5.86215, 1.95405], [5.86215, 3.9081, 1.95405], [5.86215, 5.86215, 0.0], [3.9081, 3.9081, 3.9081], [3.9081, 5.86215, 5.86215], [5.86215, 3.9081, 5.86215], [5.86215, 5.86215, 3.9081], [3.9081, 3.9081, 7.8162], [3.9081, 5.86215, 9.77025], [5.86215, 3.9081, 9.77025], [5.86215, 5.86215, 7.8162], [3.9081, 7.8162, 0.0], [3.9081, 9.77025, 1.95405], [5.86215, 7.8162, 1.95405], [5.86215, 9.77025, 0.0], [3.9081, 7.8162, 3.9081], [3.9081, 9.77025, 5.86215], [5.86215, 7.8162, 5.86215], [5.86215, 9.77025, 3.9081], [3.9081, 7.8162, 7.8162], [3.9081, 9.77025, 9.77025], [5.86215, 7.8162, 9.77025], [5.86215, 9.77025, 7.8162], [7.8162, 0.0, 0.0], [7.8162, 1.95405, 1.95405], [9.77025, 0.0, 1.95405], [9.77025, 1.95405, 0.0], [7.8162, 0.0, 3.9081], [7.8162, 1.95405, 5.86215], [9.77025, 0.0, 5.86215], [9.77025, 1.95405, 3.9081], [7.8162, 0.0, 7.8162], [7.8162, 1.95405, 9.77025], [9.77025, 0.0, 9.77025], [9.77025, 1.95405, 7.8162], [7.8162, 3.9081, 0.0], [7.8162, 5.86215, 1.95405], [9.77025, 3.9081, 1.95405], [9.77025, 5.86215, 0.0], [7.8162, 3.9081, 3.9081], [7.8162, 5.86215, 5.86215], [9.77025, 3.9081, 5.86215], [9.77025, 5.86215, 3.9081], [7.8162, 3.9081, 7.8162], [7.8162, 5.86215, 9.77025], [9.77025, 3.9081, 9.77025], [9.77025, 5.86215, 7.8162], [7.8162, 7.8162, 0.0], [7.8162, 9.77025, 1.95405], [9.77025, 7.8162, 1.95405], [9.77025, 9.77025, 0.0], [7.8162, 7.8162, 3.9081], [7.8162, 9.77025, 5.86215], [9.77025, 7.8162, 5.86215], [9.77025, 9.77025, 3.9081], [7.8162, 7.8162, 7.8162], [7.8162, 9.77025, 9.77025], [9.77025, 7.8162, 9.77025], [9.77025, 9.77025, 7.8162]]}, "relaxed_by_dft_angstrom": {"symbols": ["Pd", "Pd", "Pd", "Pd", "Pd", "Pd", "Pd", "Pd", "Pd", "Pd", "Pd", "Pd", "Pd", "Pd", "Pd", "Pd", "Pd", "Pd", "Pd", "Pd", "Pd", "Pd", "Pd", "Pd", "Pd", "Pd", "Pd", "Pd", "Pd", "Pd", "Pd", "Pd", "Pd", "Pd", "Pd", "Pd", "Pd", "Pd", "Pd", "Pd", "Pd", "Pd", "Pd", "Pd", "Pd", "Pd", "Pd", "Pd", "Pd", "Pd", "Pd", "Pd", "Pd", "Pd", "Pd", "Pd", "Pd", "Pd", "Pd", "Pd", "Pd", "Pd", "Pd", "Pd", "Pd", "Pd", "Pd", "Pd", "Pd", "Pd", "Pd", "Pd", "Pd", "Pd", "Pd", "Pd", "Pd", "Pd", "Pd", "Pd", "Pd", "Pd", "Pd", "Pd", "Pd", "Pd", "Pd", "Pd", "Pd", "Pd", "Pd", "Pd", "Pd", "Pd", "Pd", "Pd", "Pd", "Pd", "Pd", "Pd", "Pd", "Pd", "Pd", "Pd", "Pd", "Pd", "Pd", "Pd"], "cell": [[11.7243, 0.0, 0.0], [0.0, 11.7243, 0.0], [0.0, 0.0, 11.7243]], "positions": [[0.0, 0.0, 0.0], [0.0, 1.95405, 1.95405], [1.95405, 0.0, 1.95405], [1.95405, 1.95405, 0.0], [0.0, 0.0, 3.9081], [0.0, 1.95405, 5.86215], [1.95405, 0.0, 5.86215], [1.95405, 1.95405, 3.9081], [0.0, 0.0, 7.8162], [0.0, 1.95405, 9.77025], [1.95405, 0.0, 9.77025], [1.95405, 1.95405, 7.8162], [0.0, 3.9081, 0.0], [0.0, 5.86215, 1.95405], [1.95405, 3.9081, 1.95405], [1.95405, 5.86215, 0.0], [0.0, 3.9081, 3.9081], [0.0, 5.86215, 5.86215], [1.95405, 3.9081, 5.86215], [1.95405, 5.86215, 3.9081], [0.0, 3.9081, 7.8162], [0.0, 5.86215, 9.77025], [1.95405, 3.9081, 9.77025], [1.95405, 5.86215, 7.8162], [0.0, 7.8162, 0.0], [0.0, 9.77025, 1.95405], [1.95405, 7.8162, 1.95405], [1.95405, 9.77025, 0.0], [0.0, 7.8162, 3.9081], [0.0, 9.77025, 5.86215], [1.95405, 7.8162, 5.86215], [1.95405, 9.77025, 3.9081], [0.0, 7.8162, 7.8162], [0.0, 9.77025, 9.77025], [1.95405, 7.8162, 9.77025], [1.95405, 9.77025, 7.8162], [3.9081, 0.0, 0.0], [3.9081, 1.95405, 1.95405], [5.86215, 0.0, 1.95405], [5.86215, 1.95405, 0.0], [3.9081, 0.0, 3.9081], [3.9081, 1.95405, 5.86215], [5.86215, 0.0, 5.86215], [5.86215, 1.95405, 3.9081], [3.9081, 0.0, 7.8162], [3.9081, 1.95405, 9.77025], [5.86215, 0.0, 9.77025], [5.86215, 1.95405, 7.8162], [3.9081, 3.9081, 0.0], [3.9081, 5.86215, 1.95405], [5.86215, 3.9081, 1.95405], [5.86215, 5.86215, 0.0], [3.9081, 3.9081, 3.9081], [3.9081, 5.86215, 5.86215], [5.86215, 3.9081, 5.86215], [5.86215, 5.86215, 3.9081], [3.9081, 3.9081, 7.8162], [3.9081, 5.86215, 9.77025], [5.86215, 3.9081, 9.77025], [5.86215, 5.86215, 7.8162], [3.9081, 7.8162, 0.0], [3.9081, 9.77025, 1.95405], [5.86215, 7.8162, 1.95405], [5.86215, 9.77025, 0.0], [3.9081, 7.8162, 3.9081], [3.9081, 9.77025, 5.86215], [5.86215, 7.8162, 5.86215], [5.86215, 9.77025, 3.9081], [3.9081, 7.8162, 7.8162], [3.9081, 9.77025, 9.77025], [5.86215, 7.8162, 9.77025], [5.86215, 9.77025, 7.8162], [7.8162, 0.0, 0.0], [7.8162, 1.95405, 1.95405], [9.77025, 0.0, 1.95405], [9.77025, 1.95405, 0.0], [7.8162, 0.0, 3.9081], [7.8162, 1.95405, 5.86215], [9.77025, 0.0, 5.86215], [9.77025, 1.95405, 3.9081], [7.8162, 0.0, 7.8162], [7.8162, 1.95405, 9.77025], [9.77025, 0.0, 9.77025], [9.77025, 1.95405, 7.8162], [7.8162, 3.9081, 0.0], [7.8162, 5.86215, 1.95405], [9.77025, 3.9081, 1.95405], [9.77025, 5.86215, 0.0], [7.8162, 3.9081, 3.9081], [7.8162, 5.86215, 5.86215], [9.77025, 3.9081, 5.86215], [9.77025, 5.86215, 3.9081], [7.8162, 3.9081, 7.8162], [7.8162, 5.86215, 9.77025], [9.77025, 3.9081, 9.77025], [9.77025, 5.86215, 7.8162], [7.8162, 7.8162, 0.0], [7.8162, 9.77025, 1.95405], [9.77025, 7.8162, 1.95405], [9.77025, 9.77025, 0.0], [7.8162, 7.8162, 3.9081], [7.8162, 9.77025, 5.86215], [9.77025, 7.8162, 5.86215], [9.77025, 9.77025, 3.9081], [7.8162, 7.8162, 7.8162], [7.8162, 9.77025, 9.77025], [9.77025, 7.8162, 9.77025], [9.77025, 9.77025, 7.8162]]}}, {"cell": "grain with one Mo", "site": "in place of one Pd, 12 neighbours at 2.72 Å and the next at 3.91", "energy_from_the_grain_eV": 0.0, "k_mesh": [6, 6, 6], "energy_eV": -752441.8259390502, "stress_GPa": [[-0.1123, -0.0, -0.0], [-0.0, -0.1123, 0.0], [-0.0, 0.0, -0.1123]], "total_site_moment_bohr_magnetons": 0.0, "start_made_by": "relaxation in the learned potential PET-OMat", "start_angstrom": {"symbols": ["Mo", "Pd", "Pd", "Pd", "Pd", "Pd", "Pd", "Pd", "Pd", "Pd", "Pd", "Pd", "Pd", "Pd", "Pd", "Pd", "Pd", "Pd", "Pd", "Pd", "Pd", "Pd", "Pd", "Pd", "Pd", "Pd", "Pd", "Pd", "Pd", "Pd", "Pd", "Pd", "Pd", "Pd", "Pd", "Pd", "Pd", "Pd", "Pd", "Pd", "Pd", "Pd", "Pd", "Pd", "Pd", "Pd", "Pd", "Pd", "Pd", "Pd", "Pd", "Pd", "Pd", "Pd", "Pd", "Pd", "Pd", "Pd", "Pd", "Pd", "Pd", "Pd", "Pd", "Pd", "Pd", "Pd", "Pd", "Pd", "Pd", "Pd", "Pd", "Pd", "Pd", "Pd", "Pd", "Pd", "Pd", "Pd", "Pd", "Pd", "Pd", "Pd", "Pd", "Pd", "Pd", "Pd", "Pd", "Pd", "Pd", "Pd", "Pd", "Pd", "Pd", "Pd", "Pd", "Pd", "Pd", "Pd", "Pd", "Pd", "Pd", "Pd", "Pd", "Pd", "Pd", "Pd", "Pd", "Pd"], "cell": [[11.7243, 0.0, 0.0], [0.0, 11.7243, 0.0], [0.0, 0.0, 11.7243]], "positions": [[0.001141, 0.002503, 0.005775], [0.001141, 1.922916, 1.926188], [1.921554, 0.002503, 1.926188], [1.921554, 1.922916, 0.005775], [0.001141, 0.002503, 3.920243], [0.001141, 1.957926, 5.867925], [1.956564, 0.002503, 5.867925], [1.951034, 1.952396, 3.908814], [0.001141, 0.002503, 7.815607], [0.001141, 1.922916, 9.809663], [1.921554, 0.002503, 9.809663], [1.951034, 1.952396, 7.827037], [0.001141, 3.916971, 0.005775], [0.001141, 5.864653, 1.961198], [1.951034, 3.905542, 1.955668], [1.956564, 5.864653, 0.005775], [0.001141, 3.903214, 3.906486], [0.001141, 5.864653, 5.867925], [1.952212, 3.909369, 5.867925], [1.952212, 5.864653, 3.912641], [0.001141, 3.903214, 7.829364], [0.001141, 5.864653, 9.774653], [1.951034, 3.905542, 9.780182], [1.952212, 5.864653, 7.823209], [0.001141, 7.812335, 0.005775], [0.001141, 9.806391, 1.926188], [1.951034, 7.823765, 1.955668], [1.921554, 9.806391, 0.005775], [0.001141, 7.826092, 3.906486], [0.001141, 9.771381, 5.867925], [1.952212, 7.819937, 5.867925], [1.951034, 9.77691, 3.908814], [0.001141, 7.826092, 7.829364], [0.001141, 9.806391, 9.809663], [1.951034, 7.823765, 9.780182], [1.951034, 9.77691, 7.827037], [3.915609, 0.002503, 0.005775], [3.90418, 1.952396, 1.955668], [5.863291, 0.002503, 1.961198], [5.863291, 1.957926, 0.005775], [3.901852, 0.002503, 3.906486], [3.908007, 1.953573, 5.867925], [5.863291, 0.002503, 5.867925], [5.863291, 1.953573, 3.912641], [3.901852, 0.002503, 7.829364], [3.90418, 1.952396, 9.780182], [5.863291, 0.002503, 9.774653], [5.863291, 1.953573, 7.823209], [3.901852, 3.903214, 0.005775], [3.908007, 5.864653, 1.956845], [5.863291, 3.909369, 1.956845], [5.863291, 5.864653, 0.005775], [3.90587, 3.907232, 3.910504], [3.907288, 5.864653, 5.867925], [5.863291, 3.90865, 5.867925], [5.863291, 5.864653, 3.911922], [3.90587, 3.907232, 7.825347], [3.908007, 5.864653, 9.779005], [5.863291, 3.909369, 9.779005], [5.863291, 5.864653, 7.823928], [3.901852, 7.826092, 0.005775], [3.90418, 9.77691, 1.955668], [5.863291, 7.819937, 1.956845], [5.863291, 9.771381, 0.005775], [3.90587, 7.822075, 3.910504], [3.908007, 9.775733, 5.867925], [5.863291, 7.820656, 5.867925], [5.863291, 9.775733, 3.912641], [3.90587, 7.822075, 7.825347], [3.90418, 9.77691, 9.780182], [5.863291, 7.819937, 9.779005], [5.863291, 9.775733, 7.823209], [7.810974, 0.002503, 0.005775], [7.822403, 1.952396, 1.955668], [9.805029, 0.002503, 1.926188], [9.805029, 1.922916, 0.005775], [7.824731, 0.002503, 3.906486], [7.818575, 1.953573, 5.867925], [9.770019, 0.002503, 5.867925], [9.775548, 1.952396, 3.908814], [7.824731, 0.002503, 7.829364], [7.822403, 1.952396, 9.780182], [9.805029, 0.002503, 9.809663], [9.775548, 1.952396, 7.827037], [7.824731, 3.903214, 0.005775], [7.818575, 5.864653, 1.956845], [9.775548, 3.905542, 1.955668], [9.770019, 5.864653, 0.005775], [7.820713, 3.907232, 3.910504], [7.819295, 5.864653, 5.867925], [9.774371, 3.909369, 5.867925], [9.774371, 5.864653, 3.912641], [7.820713, 3.907232, 7.825347], [7.818575, 5.864653, 9.779005], [9.775548, 3.905542, 9.780182], [9.774371, 5.864653, 7.823209], [7.824731, 7.826092, 0.005775], [7.822403, 9.77691, 1.955668], [9.775548, 7.823765, 1.955668], [9.805029, 9.806391, 0.005775], [7.820713, 7.822075, 3.910504], [7.818575, 9.775733, 5.867925], [9.774371, 7.819937, 5.867925], [9.775548, 9.77691, 3.908814], [7.820713, 7.822075, 7.825347], [7.822403, 9.77691, 9.780182], [9.775548, 7.823765, 9.780182], [9.775548, 9.77691, 7.827037]]}, "relaxed_by_dft_angstrom": {"symbols": ["Mo", "Pd", "Pd", "Pd", "Pd", "Pd", "Pd", "Pd", "Pd", "Pd", "Pd", "Pd", "Pd", "Pd", "Pd", "Pd", "Pd", "Pd", "Pd", "Pd", "Pd", "Pd", "Pd", "Pd", "Pd", "Pd", "Pd", "Pd", "Pd", "Pd", "Pd", "Pd", "Pd", "Pd", "Pd", "Pd", "Pd", "Pd", "Pd", "Pd", "Pd", "Pd", "Pd", "Pd", "Pd", "Pd", "Pd", "Pd", "Pd", "Pd", "Pd", "Pd", "Pd", "Pd", "Pd", "Pd", "Pd", "Pd", "Pd", "Pd", "Pd", "Pd", "Pd", "Pd", "Pd", "Pd", "Pd", "Pd", "Pd", "Pd", "Pd", "Pd", "Pd", "Pd", "Pd", "Pd", "Pd", "Pd", "Pd", "Pd", "Pd", "Pd", "Pd", "Pd", "Pd", "Pd", "Pd", "Pd", "Pd", "Pd", "Pd", "Pd", "Pd", "Pd", "Pd", "Pd", "Pd", "Pd", "Pd", "Pd", "Pd", "Pd", "Pd", "Pd", "Pd", "Pd", "Pd", "Pd"], "cell": [[11.7243, 0.0, 0.0], [0.0, 11.7243, 0.0], [0.0, 0.0, 11.7243]], "positions": [[0.001141, 0.002503, 0.005775], [0.001141, 1.922916, 1.926188], [1.921554, 0.002503, 1.926188], [1.921554, 1.922916, 0.005775], [0.001141, 0.002503, 3.920243], [0.001141, 1.957926, 5.867925], [1.956564, 0.002503, 5.867925], [1.951034, 1.952396, 3.908814], [0.001141, 0.002503, 7.815607], [0.001141, 1.922916, 9.809663], [1.921554, 0.002503, 9.809663], [1.951034, 1.952396, 7.827037], [0.001141, 3.916971, 0.005775], [0.001141, 5.864653, 1.961198], [1.951034, 3.905542, 1.955668], [1.956564, 5.864653, 0.005775], [0.001141, 3.903214, 3.906486], [0.001141, 5.864653, 5.867925], [1.952211, 3.909369, 5.867925], [1.952211, 5.864653, 3.912641], [0.001141, 3.903214, 7.829364], [0.001141, 5.864653, 9.774653], [1.951034, 3.905542, 9.780182], [1.952211, 5.864653, 7.823209], [0.001141, 7.812335, 0.005775], [0.001141, 9.806391, 1.926188], [1.951034, 7.823765, 1.955668], [1.921554, 9.806391, 0.005775], [0.001141, 7.826092, 3.906486], [0.001141, 9.771381, 5.867925], [1.952211, 7.819937, 5.867925], [1.951034, 9.77691, 3.908814], [0.001141, 7.826092, 7.829364], [0.001141, 9.806391, 9.809663], [1.951034, 7.823765, 9.780182], [1.951034, 9.77691, 7.827037], [3.915609, 0.002503, 0.005775], [3.90418, 1.952396, 1.955668], [5.863291, 0.002503, 1.961198], [5.863291, 1.957926, 0.005775], [3.901852, 0.002503, 3.906486], [3.908007, 1.953573, 5.867925], [5.863291, 0.002503, 5.867925], [5.863291, 1.953573, 3.912641], [3.901852, 0.002503, 7.829364], [3.90418, 1.952396, 9.780182], [5.863291, 0.002503, 9.774653], [5.863291, 1.953573, 7.823209], [3.901852, 3.903214, 0.005775], [3.908007, 5.864653, 1.956845], [5.863291, 3.909369, 1.956845], [5.863291, 5.864653, 0.005775], [3.90587, 3.907232, 3.910504], [3.907288, 5.864653, 5.867925], [5.863291, 3.90865, 5.867925], [5.863291, 5.864653, 3.911922], [3.90587, 3.907232, 7.825347], [3.908007, 5.864653, 9.779005], [5.863291, 3.909369, 9.779005], [5.863291, 5.864653, 7.823928], [3.901852, 7.826092, 0.005775], [3.90418, 9.77691, 1.955668], [5.863291, 7.819937, 1.956845], [5.863291, 9.771381, 0.005775], [3.90587, 7.822075, 3.910504], [3.908007, 9.775733, 5.867925], [5.863291, 7.820656, 5.867925], [5.863291, 9.775733, 3.912641], [3.90587, 7.822075, 7.825347], [3.90418, 9.77691, 9.780182], [5.863291, 7.819937, 9.779005], [5.863291, 9.775733, 7.823209], [7.810973, 0.002503, 0.005775], [7.822403, 1.952396, 1.955668], [9.805029, 0.002503, 1.926188], [9.805029, 1.922916, 0.005775], [7.82473, 0.002503, 3.906486], [7.818575, 1.953573, 5.867925], [9.770019, 0.002503, 5.867925], [9.775548, 1.952396, 3.908814], [7.82473, 0.002503, 7.829364], [7.822403, 1.952396, 9.780182], [9.805029, 0.002503, 9.809663], [9.775548, 1.952396, 7.827037], [7.82473, 3.903214, 0.005775], [7.818575, 5.864653, 1.956845], [9.775548, 3.905542, 1.955668], [9.770019, 5.864653, 0.005775], [7.820713, 3.907232, 3.910504], [7.819294, 5.864653, 5.867925], [9.774371, 3.909369, 5.867925], [9.774371, 5.864653, 3.912641], [7.820713, 3.907232, 7.825347], [7.818575, 5.864653, 9.779005], [9.775548, 3.905542, 9.780182], [9.774371, 5.864653, 7.823209], [7.82473, 7.826092, 0.005775], [7.822403, 9.77691, 1.955668], [9.775548, 7.823765, 1.955668], [9.805029, 9.806391, 0.005775], [7.820713, 7.822075, 3.910504], [7.818575, 9.775733, 5.867925], [9.774371, 7.819937, 5.867925], [9.775548, 9.77691, 3.908814], [7.820713, 7.822075, 7.825347], [7.822403, 9.77691, 9.780182], [9.775548, 7.823765, 9.780182], [9.775548, 9.77691, 7.827037]]}}, {"cell": "clean Σ5(210) tilt boundary", "k_mesh": [4, 4, 2], "energy_eV": -614736.0621304845, "stress_GPa": [[2.4553, -0.009, 0.0613], [-0.009, 2.2455, 0.0176], [0.0613, 0.0176, -0.5007]], "total_site_moment_bohr_magnetons": 0.0, "start_made_by": "relaxation in the learned potential PET-OMat", "start_angstrom": {"symbols": ["Pd", "Pd", "Pd", "Pd", "Pd", "Pd", "Pd", "Pd", "Pd", "Pd", "Pd", "Pd", "Pd", "Pd", "Pd", "Pd", "Pd", "Pd", "Pd", "Pd", "Pd", "Pd", "Pd", "Pd", "Pd", "Pd", "Pd", "Pd", "Pd", "Pd", "Pd", "Pd", "Pd", "Pd", "Pd", "Pd", "Pd", "Pd", "Pd", "Pd", "Pd", "Pd", "Pd", "Pd", "Pd", "Pd", "Pd", "Pd", "Pd", "Pd", "Pd", "Pd", "Pd", "Pd", "Pd", "Pd", "Pd", "Pd", "Pd", "Pd", "Pd", "Pd", "Pd", "Pd", "Pd", "Pd", "Pd", "Pd", "Pd", "Pd", "Pd", "Pd", "Pd", "Pd", "Pd", "Pd", "Pd", "Pd", "Pd", "Pd", "Pd", "Pd", "Pd", "Pd", "Pd", "Pd", "Pd", "Pd"], "cell": [[7.8162, 0.0, 0.0], [0.0, 8.738777, 0.0], [-1.921483, 1.092347, 19.982565]], "positions": [[0.003328, 1.117722, 15.437052], [1.962753, 2.862383, 16.657819], [0.008077, 4.580934, 17.268816], [0.009167, 1.916829, 18.228467], [1.964155, 3.718393, 19.146506], [5.872721, 1.090583, 19.993841], [1.932519, 1.739813, 0.858611], [3.887507, 3.541377, 1.77665], [3.888597, 0.877273, 2.736301], [1.933921, 2.595823, 3.347298], [1.939297, 8.709873, 4.568064], [1.952086, 2.765202, 14.203869], [3.906492, 4.481781, 13.620165], [-0.002989, 1.815455, 12.638717], [1.949822, 3.610019, 11.7161], [1.949211, 0.979267, 10.899016], [-0.005713, 2.729103, 10.002558], [1.947464, 4.47894, 9.1061], [1.946852, 1.848188, 8.289016], [3.899663, 3.642751, 7.3664], [-0.009818, 0.976425, 6.384951], [1.944588, 2.693004, 5.801248], [1.957378, 5.48711, 15.437052], [3.916803, 7.231772, 16.657819], [1.962127, 8.950322, 17.268816], [1.963217, 6.286218, 18.228467], [3.918205, 8.087782, 19.146506], [0.010571, 5.459971, 19.993841], [3.886569, 6.109202, 0.858611], [5.841557, 7.910766, 1.77665], [5.842647, 5.246661, 2.736301], [3.887971, 6.965212, 3.347298], [3.893347, 4.340485, 4.568064], [3.906136, 7.134591, 14.203869], [5.860542, 8.85117, 13.620165], [1.951061, 6.184844, 12.638717], [3.903872, 7.979407, 11.7161], [3.903261, 5.348656, 10.899016], [1.948337, 7.098492, 10.002558], [3.901514, 8.848328, 9.1061], [3.900902, 6.217576, 8.289016], [5.853713, 8.01214, 7.3664], [1.944232, 5.345814, 6.384951], [3.898638, 7.062393, 5.801248], [3.911428, 1.117722, 15.437052], [5.870853, 2.862383, 16.657819], [3.916177, 4.580934, 17.268816], [3.917267, 1.916829, 18.228467], [5.872255, 3.718393, 19.146506], [1.964621, 1.090583, 19.993841], [5.840619, 1.739813, 0.858611], [-0.020593, 3.541377, 1.77665], [-0.019503, 0.877273, 2.736301], [5.842021, 2.595823, 3.347298], [5.847397, 8.709873, 4.568064], [5.860186, 2.765202, 14.203869], [-0.001608, 4.481781, 13.620165], [3.905111, 1.815455, 12.638717], [5.857922, 3.610019, 11.7161], [5.857311, 0.979267, 10.899016], [3.902387, 2.729103, 10.002558], [5.855564, 4.47894, 9.1061], [5.854952, 1.848188, 8.289016], [-0.008437, 3.642751, 7.3664], [3.898282, 0.976425, 6.384951], [5.852688, 2.693004, 5.801248], [5.865478, 5.48711, 15.437052], [0.008703, 7.231772, 16.657819], [5.870227, 8.950322, 17.268816], [5.871317, 6.286218, 18.228467], [0.010105, 8.087782, 19.146506], [3.918671, 5.459971, 19.993841], [-0.021531, 6.109202, 0.858611], [1.933457, 7.910766, 1.77665], [1.934547, 5.246661, 2.736301], [-0.020129, 6.965212, 3.347298], [-0.014753, 4.340485, 4.568064], [-0.001964, 7.134591, 14.203869], [1.952442, 8.85117, 13.620165], [5.859161, 6.184844, 12.638717], [-0.004228, 7.979407, 11.7161], [-0.004839, 5.348656, 10.899016], [5.856437, 7.098492, 10.002558], [-0.006586, 8.848328, 9.1061], [-0.007198, 6.217576, 8.289016], [1.945613, 8.01214, 7.3664], [5.852332, 5.345814, 6.384951], [-0.009462, 7.062393, 5.801248]]}, "relaxed_by_dft_angstrom": {"symbols": ["Pd", "Pd", "Pd", "Pd", "Pd", "Pd", "Pd", "Pd", "Pd", "Pd", "Pd", "Pd", "Pd", "Pd", "Pd", "Pd", "Pd", "Pd", "Pd", "Pd", "Pd", "Pd", "Pd", "Pd", "Pd", "Pd", "Pd", "Pd", "Pd", "Pd", "Pd", "Pd", "Pd", "Pd", "Pd", "Pd", "Pd", "Pd", "Pd", "Pd", "Pd", "Pd", "Pd", "Pd", "Pd", "Pd", "Pd", "Pd", "Pd", "Pd", "Pd", "Pd", "Pd", "Pd", "Pd", "Pd", "Pd", "Pd", "Pd", "Pd", "Pd", "Pd", "Pd", "Pd", "Pd", "Pd", "Pd", "Pd", "Pd", "Pd", "Pd", "Pd", "Pd", "Pd", "Pd", "Pd", "Pd", "Pd", "Pd", "Pd", "Pd", "Pd", "Pd", "Pd", "Pd", "Pd", "Pd", "Pd"], "cell": [[7.8162, 0.0, 0.0], [0.0, 8.738777, 0.0], [-1.921483, 1.092347, 19.982565]], "positions": [[0.003328, 1.117722, 15.437052], [1.962753, 2.862383, 16.657819], [0.008077, 4.580934, 17.268816], [0.009167, 1.916829, 18.228467], [1.964155, 3.718393, 19.146506], [5.872721, 1.090583, 19.993841], [1.932519, 1.739813, 0.858611], [3.887507, 3.541377, 1.77665], [3.888597, 0.877273, 2.736301], [1.933921, 2.595823, 3.347298], [1.939297, 8.709873, 4.568064], [1.952086, 2.765202, 14.203869], [3.906492, 4.481781, 13.620165], [-0.002989, 1.815455, 12.638717], [1.949822, 3.610019, 11.7161], [1.949211, 0.979267, 10.899016], [-0.005713, 2.729103, 10.002558], [1.947464, 4.47894, 9.1061], [1.946852, 1.848188, 8.289016], [3.899663, 3.642751, 7.3664], [-0.009818, 0.976425, 6.384951], [1.944588, 2.693004, 5.801248], [1.957378, 5.48711, 15.437052], [3.916803, 7.231772, 16.657819], [1.962127, 8.950322, 17.268816], [1.963217, 6.286218, 18.228467], [3.918205, 8.087782, 19.146506], [0.010571, 5.459971, 19.993841], [3.886569, 6.109202, 0.858611], [5.841557, 7.910766, 1.77665], [5.842647, 5.246661, 2.736301], [3.887971, 6.965212, 3.347298], [3.893347, 4.340485, 4.568064], [3.906136, 7.134591, 14.203869], [5.860542, 8.85117, 13.620165], [1.951061, 6.184844, 12.638717], [3.903872, 7.979407, 11.7161], [3.903261, 5.348656, 10.899016], [1.948337, 7.098492, 10.002558], [3.901514, 8.848328, 9.1061], [3.900902, 6.217576, 8.289016], [5.853713, 8.01214, 7.3664], [1.944232, 5.345814, 6.384951], [3.898638, 7.062393, 5.801248], [3.911428, 1.117722, 15.437052], [5.870853, 2.862383, 16.657819], [3.916177, 4.580934, 17.268816], [3.917267, 1.916829, 18.228467], [5.872255, 3.718393, 19.146506], [1.964621, 1.090583, 19.993841], [5.840619, 1.739813, 0.858611], [-0.020593, 3.541377, 1.77665], [-0.019503, 0.877273, 2.736301], [5.842021, 2.595823, 3.347298], [5.847397, 8.709873, 4.568064], [5.860186, 2.765202, 14.203869], [-0.001608, 4.481781, 13.620165], [3.905111, 1.815455, 12.638717], [5.857922, 3.610019, 11.7161], [5.857311, 0.979267, 10.899016], [3.902387, 2.729103, 10.002558], [5.855564, 4.47894, 9.1061], [5.854952, 1.848188, 8.289016], [-0.008437, 3.642751, 7.3664], [3.898282, 0.976425, 6.384951], [5.852688, 2.693004, 5.801248], [5.865478, 5.48711, 15.437052], [0.008703, 7.231772, 16.657819], [5.870227, 8.950322, 17.268816], [5.871317, 6.286218, 18.228467], [0.010105, 8.087782, 19.146506], [3.918671, 5.459971, 19.993841], [-0.021531, 6.109202, 0.858611], [1.933457, 7.910766, 1.77665], [1.934547, 5.246661, 2.736301], [-0.020129, 6.965212, 3.347298], [-0.014753, 4.340485, 4.568064], [-0.001964, 7.134591, 14.203869], [1.952442, 8.85117, 13.620165], [5.859161, 6.184844, 12.638717], [-0.004228, 7.979407, 11.7161], [-0.004839, 5.348656, 10.899016], [5.856437, 7.098492, 10.002558], [-0.006586, 8.848328, 9.1061], [-0.007198, 6.217576, 8.289016], [1.945613, 8.01214, 7.3664], [5.852332, 5.345814, 6.384951], [-0.009462, 7.062393, 5.801248]]}}, {"cell": "Σ5(210) tilt boundary with one Mo", "site": "in place of one Pd, 0.3 Å from site 1, 9 neighbours at 2.39–2.61 Å and the next at 3.59", "energy_from_the_grain_eV": -0.5, "k_mesh": [4, 4, 2], "energy_eV": -612719.5707117738, "stress_GPa": [[2.3183, 0.0018, 0.0641], [0.0018, 2.0913, -0.2029], [0.0641, -0.2029, 0.0826]], "total_site_moment_bohr_magnetons": 0.0, "start_made_by": "relaxation in the learned potential PET-OMat", "start_angstrom": {"symbols": ["Pd", "Pd", "Pd", "Pd", "Pd", "Pd", "Pd", "Pd", "Pd", "Pd", "Pd", "Pd", "Pd", "Pd", "Pd", "Pd", "Pd", "Pd", "Pd", "Pd", "Pd", "Pd", "Pd", "Pd", "Pd", "Pd", "Pd", "Pd", "Pd", "Pd", "Pd", "Pd", "Pd", "Pd", "Pd", "Pd", "Pd", "Pd", "Pd", "Pd", "Pd", "Pd", "Pd", "Mo", "Pd", "Pd", "Pd", "Pd", "Pd", "Pd", "Pd", "Pd", "Pd", "Pd", "Pd", "Pd", "Pd", "Pd", "Pd", "Pd", "Pd", "Pd", "Pd", "Pd", "Pd", "Pd", "Pd", "Pd", "Pd", "Pd", "Pd", "Pd", "Pd", "Pd", "Pd", "Pd", "Pd", "Pd", "Pd", "Pd", "Pd", "Pd", "Pd", "Pd", "Pd", "Pd", "Pd", "Pd"], "cell": [[7.8162, 0.0, 0.0], [0.0, 8.738777, 0.0], [-1.921483, 1.092347, 19.982565]], "positions": [[0.001969, 1.118624, 15.437819], [1.963219, 2.714535, 16.658942], [0.00939, 4.430442, 17.266785], [0.012946, 1.75256, 18.237114], [1.966735, 3.553341, 19.149987], [5.875884, 0.913944, 20.009377], [1.944482, 1.556479, 0.868592], [3.889888, 3.335445, 1.781531], [3.890923, 0.685888, 2.762041], [1.916418, 2.394258, 3.37699], [1.973075, 8.615237, 4.609152], [1.947785, 2.913959, 14.206411], [3.904994, 4.629763, 13.612387], [-0.00516, 1.971851, 12.641927], [1.951414, 3.770769, 11.70641], [1.955327, 1.136871, 10.918901], [-0.007545, 2.892759, 9.998364], [1.954721, 4.645042, 9.059921], [1.93104, 1.986771, 8.303723], [3.898222, 3.758841, 7.347474], [-0.011205, 1.07779, 6.38547], [1.883598, 2.83932, 5.822162], [1.955026, 5.490406, 15.448691], [3.921142, 7.085286, 16.689305], [1.964228, 8.79826, 17.261733], [1.964377, 6.130152, 18.254023], [3.910553, 7.925382, 19.185038], [0.018752, 5.293526, 20.01374], [3.889279, 5.94067, 0.937311], [5.804781, 7.719474, 1.828783], [5.844709, 5.063148, 2.747125], [3.889866, 6.727048, 3.591121], [3.892999, 4.103304, 4.49893], [3.903411, 7.271396, 14.236245], [5.858302, 8.994795, 13.61714], [1.952554, 6.334004, 12.649958], [3.901794, 8.126159, 11.74132], [3.902024, 5.507486, 10.877936], [1.958214, 7.253033, 10.012129], [3.899686, 9.010229, 9.118225], [3.899036, 6.368996, 8.207389], [5.834116, 8.137636, 7.362439], [2.128551, 5.56201, 6.145971], [3.895122, 7.398446, 5.890502], [3.913644, 1.120805, 15.439893], [5.872481, 2.714696, 16.664628], [3.918042, 4.429852, 17.264561], [3.916947, 1.753483, 18.237456], [5.874857, 3.550466, 19.15899], [1.967134, 0.92061, 20.008015], [5.834384, 1.556373, 0.868368], [-0.018657, 3.350205, 1.784403], [-0.017018, 0.69147, 2.703873], [5.864543, 2.393399, 3.376963], [5.815548, 8.614513, 4.609584], [5.859263, 2.912091, 14.209809], [-0.003899, 4.631219, 13.596005], [3.903355, 1.973772, 12.647592], [5.853066, 3.770092, 11.707922], [5.847879, 1.136811, 10.918329], [3.900981, 2.889749, 9.996239], [5.844654, 4.645343, 9.059722], [5.867176, 1.986374, 8.303462], [-0.010518, 3.8587, 7.35462], [3.896544, 1.127788, 6.333895], [5.908014, 2.839497, 5.822096], [5.86853, 5.48819, 15.448443], [0.006249, 7.087591, 16.686025], [5.871418, 8.799889, 17.276369], [5.873612, 6.129923, 18.261258], [0.023043, 7.925011, 19.184413], [3.91572, 5.293606, 20.012745], [-0.019116, 5.941435, 0.893936], [1.974712, 7.719302, 1.828682], [1.936177, 5.063142, 2.746566], [-0.017557, 6.824129, 3.372837], [-0.014663, 4.333294, 4.560918], [-0.004204, 7.269554, 14.229463], [1.951247, 8.99588, 13.620199], [5.853846, 6.334237, 12.650195], [-0.00538, 8.127294, 11.736615], [-0.007027, 5.506075, 10.884168], [5.843331, 7.253535, 10.011901], [-0.007956, 8.997133, 9.133548], [-0.008369, 6.375308, 8.297168], [1.962042, 8.138027, 7.362945], [5.662789, 5.564314, 6.139646], [-0.011208, 7.12335, 5.818458]]}, "relaxed_by_dft_angstrom": {"symbols": ["Pd", "Pd", "Pd", "Pd", "Pd", "Pd", "Pd", "Pd", "Pd", "Pd", "Pd", "Pd", "Pd", "Pd", "Pd", "Pd", "Pd", "Pd", "Pd", "Pd", "Pd", "Pd", "Pd", "Pd", "Pd", "Pd", "Pd", "Pd", "Pd", "Pd", "Pd", "Pd", "Pd", "Pd", "Pd", "Pd", "Pd", "Pd", "Pd", "Pd", "Pd", "Pd", "Pd", "Mo", "Pd", "Pd", "Pd", "Pd", "Pd", "Pd", "Pd", "Pd", "Pd", "Pd", "Pd", "Pd", "Pd", "Pd", "Pd", "Pd", "Pd", "Pd", "Pd", "Pd", "Pd", "Pd", "Pd", "Pd", "Pd", "Pd", "Pd", "Pd", "Pd", "Pd", "Pd", "Pd", "Pd", "Pd", "Pd", "Pd", "Pd", "Pd", "Pd", "Pd", "Pd", "Pd", "Pd", "Pd"], "cell": [[7.8162, 0.0, 0.0], [0.0, 8.738777, 0.0], [-1.921483, 1.092347, 19.982565]], "positions": [[-7.5e-05, 1.124483, 15.437311], [1.96333, 2.706324, 16.660195], [0.010182, 4.42411, 17.256004], [0.014562, 1.747294, 18.235842], [1.966041, 3.552275, 19.148449], [5.874838, 0.910769, 20.002893], [1.943898, 1.553934, 0.86481], [3.889887, 3.334359, 1.785353], [3.891053, 0.680943, 2.75342], [1.917395, 2.383622, 3.379091], [1.96609, 8.608732, 4.601146], [1.947241, 2.925926, 14.204058], [3.905953, 4.633693, 13.624325], [-0.00547, 1.970965, 12.645766], [1.951274, 3.771983, 11.704501], [1.955566, 1.134848, 10.928436], [-0.007826, 2.899594, 10.001666], [1.953471, 4.657402, 9.056678], [1.929328, 1.992527, 8.31234], [3.898525, 3.75673, 7.359157], [-0.010717, 1.08007, 6.38732], [1.886457, 2.846763, 5.828508], [1.952608, 5.497791, 15.445988], [3.920295, 7.078584, 16.692866], [1.963415, 8.790878, 17.250374], [1.963653, 6.12565, 18.254434], [3.908107, 7.920803, 19.186442], [0.019116, 5.288797, 20.012759], [3.888883, 5.938032, 0.93923], [5.805533, 7.71499, 1.826266], [5.847007, 5.060518, 2.749446], [3.891346, 6.721652, 3.596596], [3.894321, 4.095719, 4.494673], [3.903012, 7.279003, 14.234626], [5.857892, 8.998418, 13.633586], [1.955402, 6.336054, 12.650841], [3.901591, 8.128773, 11.74208], [3.901771, 5.505896, 10.880611], [1.962024, 7.257829, 10.011576], [3.90003, 9.021264, 9.121403], [3.899265, 6.374352, 8.198758], [5.834739, 8.141249, 7.361361], [2.134182, 5.55888, 6.131358], [3.896972, 7.40433, 5.887495], [3.914166, 1.126955, 15.439493], [5.871813, 2.708958, 16.667469], [3.916239, 4.424353, 17.251909], [3.914128, 1.748267, 18.236697], [5.87384, 3.545806, 19.155816], [1.966192, 0.916551, 20.005577], [5.833478, 1.553868, 0.864996], [-0.018186, 3.345205, 1.782385], [-0.017082, 0.68671, 2.694143], [5.863833, 2.383301, 3.378713], [5.823459, 8.608633, 4.600849], [5.859527, 2.921273, 14.207882], [-0.004793, 4.635851, 13.604], [3.90327, 1.976072, 12.653029], [5.852224, 3.771566, 11.705919], [5.847332, 1.134323, 10.927932], [3.901, 2.893959, 9.99717], [5.846151, 4.657738, 9.056362], [5.869954, 1.992364, 8.311887], [-0.010166, 3.866857, 7.356132], [3.897291, 1.129003, 6.316775], [5.907918, 2.846543, 5.827858], [5.869609, 5.493227, 15.447645], [0.006745, 7.080323, 16.687201], [5.870948, 8.79225, 17.267817], [5.873392, 6.121812, 18.26267], [0.0237, 7.920268, 19.184745], [3.913968, 5.288711, 20.011613], [-0.019311, 5.938549, 0.893691], [1.974419, 7.714967, 1.826201], [1.93542, 5.060893, 2.749619], [-0.017577, 6.82415, 3.374093], [-0.013113, 4.322383, 4.552712], [-0.003537, 7.27859, 14.224555], [1.951989, 9.000996, 13.636994], [5.850855, 6.336597, 12.65101], [-0.005486, 8.124802, 11.737228], [-0.007129, 5.506866, 10.889559], [5.839397, 7.257892, 10.011358], [-0.008109, 9.006728, 9.143293], [-0.008368, 6.390106, 8.307044], [1.961682, 8.141662, 7.36185], [5.659715, 5.558811, 6.128327], [-0.010665, 7.121313, 5.827203]]}}, {"cell": "Σ5(210) tilt boundary with one Mo", "site": "in place of one Pd, 0.4 Å from site 2, 9 neighbours at 2.38–2.65 Å and the next at 3.46", "energy_from_the_grain_eV": -0.434, "k_mesh": [4, 4, 2], "energy_eV": -612719.505665413, "stress_GPa": [[2.3325, -0.0066, 0.0675], [-0.0066, 2.0758, 0.3825], [0.0675, 0.3825, 0.0439]], "total_site_moment_bohr_magnetons": 0.0, "start_made_by": "relaxation in the learned potential PET-OMat", "start_angstrom": {"symbols": ["Pd", "Pd", "Pd", "Pd", "Pd", "Pd", "Pd", "Pd", "Pd", "Pd", "Pd", "Pd", "Pd", "Pd", "Pd", "Pd", "Pd", "Pd", "Pd", "Pd", "Pd", "Pd", "Pd", "Pd", "Pd", "Pd", "Pd", "Pd", "Pd", "Pd", "Pd", "Pd", "Pd", "Pd", "Pd", "Pd", "Pd", "Pd", "Pd", "Pd", "Pd", "Pd", "Pd", "Pd", "Pd", "Pd", "Pd", "Pd", "Pd", "Pd", "Pd", "Pd", "Pd", "Pd", "Pd", "Pd", "Pd", "Pd", "Pd", "Pd", "Pd", "Pd", "Pd", "Pd", "Pd", "Pd", "Pd", "Mo", "Pd", "Pd", "Pd", "Pd", "Pd", "Pd", "Pd", "Pd", "Pd", "Pd", "Pd", "Pd", "Pd", "Pd", "Pd", "Pd", "Pd", "Pd", "Pd", "Pd"], "cell": [[7.8162, 0.0, 0.0], [0.0, 8.738777, 0.0], [-1.921483, 1.092347, 19.982565]], "positions": [[0.003995, 1.298483, 15.380876], [2.008813, 2.656126, 16.686361], [0.00587, 4.378744, 17.231615], [0.007422, 1.742834, 18.225009], [1.97569, 3.528069, 19.171057], [5.879329, 0.876758, 19.954187], [1.932173, 1.53797, 0.869747], [3.877951, 3.342729, 1.805212], [3.88628, 0.683535, 2.710805], [1.933929, 2.409036, 3.375378], [1.940414, 8.653759, 4.563764], [1.970083, 2.991336, 14.231977], [3.906928, 4.690704, 13.587537], [-0.002051, 2.036392, 12.648598], [1.943711, 3.805244, 11.724331], [1.944281, 1.155678, 10.914596], [-0.004751, 2.900083, 10.006453], [1.947564, 4.641564, 9.106], [1.948753, 1.993466, 8.300186], [3.900793, 3.784203, 7.373121], [-0.009739, 1.101017, 6.363574], [1.943857, 2.812802, 5.809468], [1.920486, 5.55486, 15.481275], [3.914016, 7.093275, 16.667303], [1.793907, 8.67518, 17.064349], [1.945274, 6.103753, 18.22734], [3.918297, 7.878881, 19.147878], [0.010229, 5.251525, 20.008708], [3.878705, 5.911574, 0.877967], [5.841024, 7.709668, 1.763836], [5.842316, 5.060314, 2.737119], [3.889318, 6.796998, 3.374602], [3.893506, 4.290274, 4.567407], [3.906345, 7.307179, 14.218549], [5.859022, 9.057673, 13.620609], [1.914983, 6.394472, 12.685156], [3.904714, 8.162404, 11.739599], [3.904146, 5.535413, 10.913241], [1.939468, 7.269497, 10.029296], [3.90271, 9.004969, 9.120325], [3.901869, 6.367329, 8.307587], [5.853924, 8.150884, 7.378307], [1.944225, 5.472492, 6.361521], [3.897978, 7.182166, 5.814293], [3.910759, 1.098239, 15.441004], [5.820927, 2.654424, 16.685743], [3.915616, 4.410733, 17.274483], [3.916827, 1.658817, 18.228359], [5.859802, 3.52859, 19.170749], [1.957437, 0.87683, 19.953276], [5.840718, 1.538027, 0.867562], [-0.011797, 3.342311, 1.805378], [-0.017347, 0.683345, 2.712168], [5.841588, 2.410374, 3.367919], [5.845987, 8.652125, 4.555608], [5.842736, 2.990645, 14.231946], [-0.001427, 4.697818, 13.63708], [3.905551, 2.023872, 12.64948], [5.866003, 3.804814, 11.724618], [5.864147, 1.15602, 10.91457], [3.903443, 2.901612, 10.013181], [5.856905, 4.641639, 9.106809], [5.854351, 1.993827, 8.29888], [-0.009344, 3.782188, 7.370447], [3.898177, 1.100514, 6.366803], [5.850833, 2.809779, 5.804904], [5.903318, 5.555571, 15.481784], [0.008147, 6.848302, 16.753361], [6.036853, 8.673655, 17.062517], [5.887834, 6.105042, 18.226991], [0.009229, 7.879548, 19.081657], [3.918486, 5.263649, 20.021406], [-0.014231, 5.910949, 0.87763], [1.933348, 7.705706, 1.762907], [1.934704, 5.064404, 2.743111], [-0.021958, 6.796335, 3.37237], [-0.015482, 4.289538, 4.566521], [-0.001945, 7.402398, 14.428878], [1.954836, 9.057581, 13.621548], [5.896121, 6.394235, 12.685395], [-0.00332, 8.162818, 11.784201], [-0.004137, 5.528777, 10.910469], [5.866885, 7.269694, 10.029785], [-0.006146, 9.006556, 9.11384], [-0.006956, 6.364878, 8.298443], [1.945634, 8.150556, 7.379472], [5.852533, 5.47122, 6.360235], [-0.011117, 7.18359, 5.809883]]}, "relaxed_by_dft_angstrom": {"symbols": ["Pd", "Pd", "Pd", "Pd", "Pd", "Pd", "Pd", "Pd", "Pd", "Pd", "Pd", "Pd", "Pd", "Pd", "Pd", "Pd", "Pd", "Pd", "Pd", "Pd", "Pd", "Pd", "Pd", "Pd", "Pd", "Pd", "Pd", "Pd", "Pd", "Pd", "Pd", "Pd", "Pd", "Pd", "Pd", "Pd", "Pd", "Pd", "Pd", "Pd", "Pd", "Pd", "Pd", "Pd", "Pd", "Pd", "Pd", "Pd", "Pd", "Pd", "Pd", "Pd", "Pd", "Pd", "Pd", "Pd", "Pd", "Pd", "Pd", "Pd", "Pd", "Pd", "Pd", "Pd", "Pd", "Pd", "Pd", "Mo", "Pd", "Pd", "Pd", "Pd", "Pd", "Pd", "Pd", "Pd", "Pd", "Pd", "Pd", "Pd", "Pd", "Pd", "Pd", "Pd", "Pd", "Pd", "Pd", "Pd"], "cell": [[7.8162, 0.0, 0.0], [0.0, 8.738777, 0.0], [-1.921483, 1.092347, 19.982565]], "positions": [[0.002845, 1.290622, 15.38305], [2.003792, 2.650905, 16.689451], [0.007085, 4.383478, 17.218309], [0.008043, 1.748084, 18.235535], [1.976255, 3.5316, 19.172704], [5.876806, 0.873008, 19.956364], [1.932136, 1.534507, 0.868775], [3.880275, 3.334565, 1.813207], [3.887682, 0.671122, 2.716036], [1.932642, 2.392088, 3.37924], [1.942199, 8.647668, 4.561208], [1.970794, 2.996595, 14.22861], [3.906586, 4.693158, 13.57966], [-0.002871, 2.031168, 12.65515], [1.942586, 3.800796, 11.718034], [1.941709, 1.150344, 10.917219], [-0.005415, 2.900267, 10.008463], [1.944216, 4.653637, 9.099829], [1.946351, 2.004086, 8.304325], [3.90059, 3.795518, 7.379577], [-0.009141, 1.110122, 6.343436], [1.94671, 2.825475, 5.815157], [1.926425, 5.55796, 15.473153], [3.91529, 7.093858, 16.669063], [1.797806, 8.68259, 17.068603], [1.942844, 6.104238, 18.22183], [3.917111, 7.871244, 19.14993], [0.01031, 5.246522, 20.017979], [3.877079, 5.906645, 0.877057], [5.840689, 7.701358, 1.768409], [5.842408, 5.049274, 2.744427], [3.885579, 6.780854, 3.376759], [3.895596, 4.280944, 4.566451], [3.90572, 7.306675, 14.214487], [5.857702, 9.05557, 13.627793], [1.914697, 6.3931, 12.683984], [3.904345, 8.157958, 11.73481], [3.903778, 5.529025, 10.908931], [1.937213, 7.271951, 10.031235], [3.902904, 9.018479, 9.117752], [3.902143, 6.380759, 8.312179], [5.854961, 8.161157, 7.38185], [1.944806, 5.481557, 6.344967], [3.898919, 7.196021, 5.819079], [3.91145, 1.108661, 15.435025], [5.826253, 2.650614, 16.690219], [3.91491, 4.407863, 17.27695], [3.915623, 1.658281, 18.229352], [5.858423, 3.531281, 19.172916], [1.958566, 0.872865, 19.955849], [5.839859, 1.531826, 0.868011], [-0.013945, 3.334651, 1.811452], [-0.01834, 0.669869, 2.717072], [5.842333, 2.393246, 3.373114], [5.846702, 8.644647, 4.552467], [5.841626, 2.996012, 14.229125], [-0.001146, 4.694614, 13.635252], [3.905826, 2.023771, 12.645317], [5.866268, 3.800897, 11.718275], [5.866065, 1.149993, 10.917446], [3.903251, 2.903919, 10.011035], [5.859891, 4.653765, 9.099968], [5.856968, 2.00471, 8.302762], [-0.008702, 3.793711, 7.373625], [3.898882, 1.109461, 6.355156], [5.85097, 2.823158, 5.811834], [5.896277, 5.556549, 15.473956], [0.006182, 6.851645, 16.748876], [6.030691, 8.682664, 17.072331], [5.888772, 6.103382, 18.222361], [0.009144, 7.879124, 19.074636], [3.917436, 5.260459, 20.029136], [-0.012886, 5.90631, 0.875792], [1.933647, 7.702211, 1.763916], [1.935628, 5.052298, 2.749682], [-0.018029, 6.778855, 3.372322], [-0.014683, 4.277931, 4.56307], [-0.00048, 7.401117, 14.430075], [1.956289, 9.056442, 13.627247], [5.896536, 6.392689, 12.685201], [-0.003497, 8.158855, 11.78381], [-0.00422, 5.524191, 10.912866], [5.86888, 7.271731, 10.032217], [-0.006857, 9.016663, 9.106848], [-0.006928, 6.377589, 8.300435], [1.945088, 8.160842, 7.383393], [5.852889, 5.48117, 6.344028], [-0.009525, 7.195772, 5.811003]]}}, {"cell": "Σ5(210) tilt boundary with one Mo", "site": "interstitial, 9 neighbours at 2.38–2.67 Å and the next at 3.19", "energy_from_the_grain_eV": -0.023, "k_mesh": [4, 4, 2], "energy_eV": -619704.7049466934, "stress_GPa": [[0.3897, -0.0065, 0.0644], [-0.0065, 0.4023, -0.0491], [0.0644, -0.0491, -2.8815]], "total_site_moment_bohr_magnetons": 0.0, "start_made_by": "relaxation in the learned potential PET-OMat", "start_angstrom": {"symbols": ["Pd", "Pd", "Pd", "Pd", "Pd", "Pd", "Pd", "Pd", "Pd", "Pd", "Pd", "Pd", "Pd", "Pd", "Pd", "Pd", "Pd", "Pd", "Pd", "Pd", "Pd", "Pd", "Pd", "Pd", "Pd", "Pd", "Pd", "Pd", "Pd", "Pd", "Pd", "Pd", "Pd", "Pd", "Pd", "Pd", "Pd", "Pd", "Pd", "Pd", "Pd", "Pd", "Pd", "Pd", "Pd", "Pd", "Pd", "Pd", "Pd", "Pd", "Pd", "Pd", "Pd", "Pd", "Pd", "Pd", "Pd", "Pd", "Pd", "Pd", "Pd", "Pd", "Pd", "Pd", "Pd", "Pd", "Pd", "Pd", "Pd", "Pd", "Pd", "Pd", "Pd", "Pd", "Pd", "Pd", "Pd", "Pd", "Pd", "Pd", "Pd", "Pd", "Pd", "Pd", "Pd", "Pd", "Pd", "Pd", "Mo"], "cell": [[7.8162, 0.0, 0.0], [0.0, 8.738777, 0.0], [-1.921483, 1.092347, 19.982565]], "positions": [[0.00972, 1.047459, 15.428254], [1.843099, 2.806247, 16.714084], [0.013651, 4.605458, 17.362331], [0.01404, 1.856257, 18.345377], [1.937744, 3.698228, 19.240021], [5.855176, 1.059113, 20.043897], [1.939298, 1.711654, 0.927452], [3.888282, 3.542124, 1.846513], [3.899296, 0.874648, 2.762201], [1.940641, 2.586058, 3.386141], [1.944108, 8.740543, 4.572191], [1.896348, 2.751399, 14.164277], [3.913312, 4.551134, 13.329267], [0.00654, 1.810229, 12.565002], [1.930147, 3.626904, 11.640421], [1.975704, 0.98842, 10.859192], [0.002749, 2.747632, 9.954913], [1.953709, 4.522528, 9.055038], [1.962442, 1.888952, 8.281239], [3.910841, 3.697521, 7.358905], [-0.001909, 1.043828, 6.370816], [1.951962, 2.757418, 5.823646], [2.05102, 5.378098, 15.44247], [3.921772, 7.182097, 16.680484], [1.962425, 8.907067, 17.31904], [1.942704, 6.298051, 18.300489], [3.924833, 8.060421, 19.174976], [0.016815, 5.44939, 20.078319], [3.892326, 6.09814, 0.911015], [5.849006, 7.894339, 1.812135], [5.849864, 5.253443, 2.836692], [3.889693, 6.971738, 3.362961], [3.892762, 4.35616, 4.593895], [3.915026, 7.130226, 14.19365], [5.878951, 8.843058, 13.565653], [1.935207, 6.23176, 12.58084], [3.913211, 7.987821, 11.694843], [3.911913, 5.388412, 10.787097], [1.957224, 7.13358, 9.95822], [3.91154, 8.881923, 9.079325], [3.910392, 6.272634, 8.232009], [5.861511, 8.074065, 7.348], [1.953037, 5.416926, 6.3547], [3.906031, 7.140732, 5.7912], [3.917303, 0.981915, 15.427693], [5.998559, 2.808295, 16.713211], [3.923062, 4.621849, 17.586848], [3.922625, 1.895043, 18.245144], [5.91077, 3.698672, 19.240256], [1.994631, 1.058873, 20.044593], [5.846842, 1.727201, 0.888412], [-0.00834, 3.541711, 1.847153], [-0.016906, 0.87531, 2.761209], [5.848137, 2.586992, 3.369769], [5.857366, 8.739224, 4.573978], [5.934811, 2.75043, 14.163426], [0.007557, 4.520818, 13.546431], [3.914227, 1.821038, 12.610482], [5.895794, 3.627453, 11.640893], [5.849835, 0.98923, 10.857955], [3.912673, 2.760221, 9.982466], [5.867343, 4.524014, 9.054456], [5.857866, 1.890169, 8.275562], [-0.002547, 3.699183, 7.355086], [3.907, 1.044389, 6.365462], [5.860792, 2.756102, 5.809975], [5.786471, 5.377489, 15.44297], [0.015145, 7.19823, 16.667479], [5.880893, 8.907601, 17.316671], [5.903629, 6.299432, 18.300942], [0.015562, 8.058636, 19.192177], [3.925993, 5.464307, 20.134], [-0.013985, 6.098835, 0.914673], [1.938385, 7.896292, 1.804877], [1.940989, 5.249094, 2.797347], [-0.009193, 6.972444, 3.371696], [0.000817, 4.358017, 4.594227], [0.005797, 7.126158, 14.200374], [1.951312, 8.843299, 13.566423], [5.892054, 6.230874, 12.581139], [0.004895, 7.998068, 11.681629], [0.004229, 5.378748, 10.838023], [5.86615, 7.133743, 9.958765], [0.001952, 8.884414, 9.0791], [0.001244, 6.267025, 8.257689], [1.95494, 8.075727, 7.348285], [5.859838, 5.415104, 6.344063], [-0.001384, 7.136462, 5.805264], [3.917732, 3.487787, 15.483314]]}, "relaxed_by_dft_angstrom": {"symbols": ["Pd", "Pd", "Pd", "Pd", "Pd", "Pd", "Pd", "Pd", "Pd", "Pd", "Pd", "Pd", "Pd", "Pd", "Pd", "Pd", "Pd", "Pd", "Pd", "Pd", "Pd", "Pd", "Pd", "Pd", "Pd", "Pd", "Pd", "Pd", "Pd", "Pd", "Pd", "Pd", "Pd", "Pd", "Pd", "Pd", "Pd", "Pd", "Pd", "Pd", "Pd", "Pd", "Pd", "Pd", "Pd", "Pd", "Pd", "Pd", "Pd", "Pd", "Pd", "Pd", "Pd", "Pd", "Pd", "Pd", "Pd", "Pd", "Pd", "Pd", "Pd", "Pd", "Pd", "Pd", "Pd", "Pd", "Pd", "Pd", "Pd", "Pd", "Pd", "Pd", "Pd", "Pd", "Pd", "Pd", "Pd", "Pd", "Pd", "Pd", "Pd", "Pd", "Pd", "Pd", "Pd", "Pd", "Pd", "Pd", "Mo"], "cell": [[7.8162, 0.0, 0.0], [0.0, 8.738777, 0.0], [-1.921483, 1.092347, 19.982565]], "positions": [[0.009944, 1.052559, 15.427298], [1.840839, 2.811241, 16.712345], [0.013384, 4.604177, 17.383012], [0.013857, 1.857533, 18.343005], [1.938471, 3.702091, 19.24076], [5.856107, 1.057146, 20.041971], [1.938544, 1.707846, 0.922204], [3.891931, 3.5394, 1.848121], [3.898373, 0.869204, 2.767318], [1.940779, 2.579355, 3.381556], [1.94527, 8.740028, 4.570504], [1.899243, 2.755811, 14.158529], [3.913572, 4.551471, 13.332409], [0.005998, 1.804841, 12.566872], [1.929742, 3.623139, 11.633845], [1.973793, 0.979288, 10.863249], [0.00215, 2.741963, 9.958228], [1.954717, 4.528001, 9.050758], [1.961608, 1.89557, 8.283901], [3.911205, 3.702764, 7.36062], [-0.001004, 1.043991, 6.363525], [1.953288, 2.759207, 5.825253], [2.031473, 5.391709, 15.443154], [3.92285, 7.185445, 16.678551], [1.961474, 8.907437, 17.318422], [1.943773, 6.299862, 18.301665], [3.924214, 8.060241, 19.172977], [0.016675, 5.4509, 20.087789], [3.891651, 6.095317, 0.912119], [5.849798, 7.893156, 1.810712], [5.849904, 5.250506, 2.852431], [3.891211, 6.969554, 3.361945], [3.892522, 4.353606, 4.593554], [3.913665, 7.129706, 14.188897], [5.880381, 8.840119, 13.573899], [1.935472, 6.226234, 12.579604], [3.912545, 7.980596, 11.693269], [3.911592, 5.381366, 10.789321], [1.956818, 7.130607, 9.960299], [3.911097, 8.887637, 9.07651], [3.910779, 6.278591, 8.236236], [5.859999, 8.07861, 7.351488], [1.952202, 5.417716, 6.345115], [3.907431, 7.137512, 5.795293], [3.916932, 0.996985, 15.42599], [6.000671, 2.813334, 16.711195], [3.923731, 4.630689, 17.587642], [3.922745, 1.896585, 18.244157], [5.910226, 3.702286, 19.240786], [1.992833, 1.057154, 20.042738], [5.84691, 1.724162, 0.88446], [-0.011436, 3.53934, 1.848555], [-0.015044, 0.869207, 2.767092], [5.848511, 2.578478, 3.366789], [5.858243, 8.738928, 4.572427], [5.93138, 2.754394, 14.157642], [0.006333, 4.515515, 13.530839], [3.913636, 1.814869, 12.60584], [5.894892, 3.623612, 11.634082], [5.850549, 0.979792, 10.863091], [3.912278, 2.756354, 9.983366], [5.865685, 4.529212, 9.049828], [5.858699, 1.896305, 8.278844], [-0.002193, 3.704717, 7.356831], [3.907454, 1.043467, 6.354639], [5.862244, 2.757803, 5.813079], [5.804474, 5.392416, 15.443131], [0.014448, 7.194356, 16.667544], [5.882101, 8.908413, 17.31635], [5.90287, 6.301477, 18.30349], [0.015851, 8.061262, 19.189039], [3.925739, 5.4665, 20.138159], [-0.013839, 6.09621, 0.915491], [1.938273, 7.892455, 1.80426], [1.942356, 5.245556, 2.809074], [-0.009859, 6.967614, 3.371279], [0.003033, 4.355978, 4.592787], [0.005498, 7.119858, 14.195823], [1.948105, 8.84048, 13.573995], [5.890605, 6.225923, 12.580056], [0.00413, 7.99303, 11.68014], [0.003497, 5.37099, 10.832356], [5.865262, 7.130696, 9.960772], [0.001785, 8.888988, 9.077099], [0.000922, 6.274796, 8.259619], [1.957225, 8.080194, 7.351843], [5.861935, 5.415357, 6.331859], [-0.00017, 7.139601, 5.810291], [3.91817, 3.501363, 15.487875]]}}, {"cell": "Σ5(210) tilt boundary with one Mo", "site": "in place of one Pd, 0.0 Å from site 6, 12 neighbours at 2.62–2.84 Å and the next at 3.83", "energy_from_the_grain_eV": 0.067, "k_mesh": [4, 4, 2], "energy_eV": -612719.0101012524, "stress_GPa": [[2.4155, -0.0081, 0.0574], [-0.0081, 2.2384, -0.0182], [0.0574, -0.0182, -0.2848]], "total_site_moment_bohr_magnetons": 0.0, "start_made_by": "relaxation in the learned potential PET-OMat", "start_angstrom": {"symbols": ["Pd", "Pd", "Pd", "Pd", "Pd", "Pd", "Pd", "Pd", "Pd", "Pd", "Pd", "Pd", "Pd", "Mo", "Pd", "Pd", "Pd", "Pd", "Pd", "Pd", "Pd", "Pd", "Pd", "Pd", "Pd", "Pd", "Pd", "Pd", "Pd", "Pd", "Pd", "Pd", "Pd", "Pd", "Pd", "Pd", "Pd", "Pd", "Pd", "Pd", "Pd", "Pd", "Pd", "Pd", "Pd", "Pd", "Pd", "Pd", "Pd", "Pd", "Pd", "Pd", "Pd", "Pd", "Pd", "Pd", "Pd", "Pd", "Pd", "Pd", "Pd", "Pd", "Pd", "Pd", "Pd", "Pd", "Pd", "Pd", "Pd", "Pd", "Pd", "Pd", "Pd", "Pd", "Pd", "Pd", "Pd", "Pd", "Pd", "Pd", "Pd", "Pd", "Pd", "Pd", "Pd", "Pd", "Pd", "Pd"], "cell": [[7.8162, 0.0, 0.0], [0.0, 8.738777, 0.0], [-1.921483, 1.092347, 19.982565]], "positions": [[0.000391, 1.120335, 15.393263], [1.969705, 2.85406, 16.673609], [0.007855, 4.570751, 17.27864], [0.009118, 1.904739, 18.225], [1.964408, 3.710028, 19.159057], [5.873819, 1.077998, 19.990757], [1.933038, 1.728529, 0.867488], [3.887458, 3.530309, 1.790086], [3.888846, 0.864361, 2.734498], [1.933971, 2.580627, 3.361506], [1.941895, 8.709074, 4.567114], [1.91588, 2.739156, 14.205228], [3.905223, 4.48292, 13.611843], [-0.004799, 1.848424, 12.657121], [1.915475, 3.615708, 11.743298], [1.922219, 1.018903, 10.946185], [-0.0048, 2.719852, 10.063908], [1.943467, 4.499648, 9.131879], [1.947751, 1.863199, 8.306168], [3.90046, 3.658261, 7.396688], [-0.009105, 0.995269, 6.377531], [1.946654, 2.714201, 5.815995], [1.947254, 5.450252, 15.426709], [3.916444, 7.210073, 16.652121], [1.960605, 8.94107, 17.252942], [1.962678, 6.277589, 18.228572], [3.91812, 8.074333, 19.142951], [0.011716, 5.450699, 20.001305], [3.887809, 6.097184, 0.86414], [5.840886, 7.896245, 1.775199], [5.842056, 5.232551, 2.742896], [3.889377, 6.953023, 3.355004], [3.894049, 4.342701, 4.584596], [3.904658, 7.12698, 14.194254], [5.915983, 8.878759, 13.588755], [1.944764, 6.212037, 12.630968], [3.903555, 8.015338, 11.719651], [3.903479, 5.368666, 10.913422], [1.942394, 7.140184, 10.003832], [3.901892, 8.87521, 9.111768], [3.901861, 6.24184, 8.304637], [5.858563, 8.030945, 7.360113], [1.942922, 5.358452, 6.403904], [3.898992, 7.070206, 5.810481], [3.910828, 1.076499, 15.411632], [5.863319, 2.853491, 16.674389], [3.916014, 4.576305, 17.277878], [3.916893, 1.900713, 18.228342], [5.873181, 3.709969, 19.159137], [1.964771, 1.078317, 19.990049], [5.841313, 1.728527, 0.865922], [-0.020251, 3.530328, 1.788805], [-0.019486, 0.863793, 2.735458], [5.84224, 2.580279, 3.360606], [5.845406, 8.708947, 4.567269], [5.893215, 2.738915, 14.205917], [-0.003334, 4.459841, 13.584722], [3.903996, 1.840336, 12.654669], [5.892232, 3.61525, 11.743367], [5.884701, 1.018876, 10.945544], [3.902769, 2.747956, 10.032773], [5.860446, 4.499487, 9.13247], [5.854992, 1.863142, 8.306138], [-0.008214, 3.650824, 7.397069], [3.898555, 0.991486, 6.388426], [5.850794, 2.71326, 5.815534], [5.873055, 5.449151, 15.427157], [0.008577, 7.22524, 16.665058], [5.870504, 8.940286, 17.25565], [5.87182, 6.277422, 18.228439], [0.011161, 8.076753, 19.150198], [3.91898, 5.450131, 20.000552], [-0.021631, 6.096631, 0.861989], [1.934449, 7.89653, 1.778363], [1.935575, 5.233684, 2.74389], [-0.021319, 6.952304, 3.34916], [-0.01485, 4.34048, 4.577944], [-0.004276, 7.106276, 14.215975], [1.894336, 8.878442, 13.589204], [5.863307, 6.21163, 12.63112], [-0.004398, 8.060072, 11.737832], [-0.005109, 5.389357, 10.896855], [5.862988, 7.140527, 10.004212], [-0.005984, 8.870506, 9.100545], [-0.006944, 6.237325, 8.289507], [1.942136, 8.030882, 7.359944], [5.855407, 5.358132, 6.403812], [-0.008812, 7.073842, 5.800882]]}, "relaxed_by_dft_angstrom": {"symbols": ["Pd", "Pd", "Pd", "Pd", "Pd", "Pd", "Pd", "Pd", "Pd", "Pd", "Pd", "Pd", "Pd", "Mo", "Pd", "Pd", "Pd", "Pd", "Pd", "Pd", "Pd", "Pd", "Pd", "Pd", "Pd", "Pd", "Pd", "Pd", "Pd", "Pd", "Pd", "Pd", "Pd", "Pd", "Pd", "Pd", "Pd", "Pd", "Pd", "Pd", "Pd", "Pd", "Pd", "Pd", "Pd", "Pd", "Pd", "Pd", "Pd", "Pd", "Pd", "Pd", "Pd", "Pd", "Pd", "Pd", "Pd", "Pd", "Pd", "Pd", "Pd", "Pd", "Pd", "Pd", "Pd", "Pd", "Pd", "Pd", "Pd", "Pd", "Pd", "Pd", "Pd", "Pd", "Pd", "Pd", "Pd", "Pd", "Pd", "Pd", "Pd", "Pd", "Pd", "Pd", "Pd", "Pd", "Pd", "Pd"], "cell": [[7.8162, 0.0, 0.0], [0.0, 8.738777, 0.0], [-1.921483, 1.092347, 19.982565]], "positions": [[0.000386, 1.114362, 15.395557], [1.972983, 2.854325, 16.676122], [0.007426, 4.570832, 17.273715], [0.008549, 1.904569, 18.229056], [1.963596, 3.710259, 19.158978], [5.872858, 1.077819, 19.996308], [1.932645, 1.72968, 0.868536], [3.887746, 3.531585, 1.791472], [3.889892, 0.865691, 2.740639], [1.934496, 2.578978, 3.361414], [1.942994, 8.704788, 4.562963], [1.908048, 2.733893, 14.206687], [3.905452, 4.474519, 13.608268], [-0.003454, 1.85497, 12.652568], [1.920721, 3.612491, 11.740318], [1.922316, 1.015571, 10.948118], [-0.005231, 2.725739, 10.069108], [1.943636, 4.507791, 9.129884], [1.943711, 1.868797, 8.312284], [3.900673, 3.659953, 7.401108], [-0.008634, 0.996808, 6.360383], [1.947836, 2.714987, 5.822104], [1.954428, 5.451847, 15.428443], [3.916329, 7.215395, 16.65352], [1.961718, 8.943584, 17.258348], [1.961603, 6.277401, 18.227768], [3.918028, 8.07268, 19.147518], [0.011141, 5.449908, 20.002101], [3.887015, 6.095329, 0.863437], [5.8415, 7.896859, 1.775598], [5.841916, 5.232529, 2.751719], [3.888709, 6.953142, 3.350122], [3.894727, 4.34057, 4.586938], [3.904437, 7.116002, 14.187252], [5.913343, 8.868823, 13.592342], [1.943465, 6.209617, 12.622082], [3.903649, 8.01524, 11.713416], [3.903049, 5.368419, 10.910258], [1.941039, 7.146884, 10.000724], [3.902101, 8.884099, 9.105119], [3.90152, 6.24961, 8.302505], [5.855577, 8.036446, 7.355703], [1.942173, 5.358361, 6.394779], [3.899687, 7.065577, 5.809464], [3.909739, 1.064689, 15.411221], [5.859426, 2.855107, 16.677103], [3.915412, 4.578187, 17.276604], [3.916852, 1.898694, 18.232139], [5.872675, 3.710638, 19.160101], [1.964221, 1.077757, 19.995374], [5.840715, 1.72971, 0.866865], [-0.020174, 3.531364, 1.791365], [-0.019798, 0.864479, 2.743915], [5.841998, 2.580093, 3.361777], [5.845414, 8.704018, 4.562398], [5.901986, 2.733521, 14.206956], [-0.002955, 4.455695, 13.586263], [3.904416, 1.836479, 12.664327], [5.886111, 3.61274, 11.740628], [5.88424, 1.01577, 10.948652], [3.90253, 2.745106, 10.035944], [5.860101, 4.507831, 9.130093], [5.85956, 1.869015, 8.312614], [-0.007759, 3.654269, 7.402247], [3.898847, 0.991539, 6.37257], [5.851772, 2.713832, 5.82248], [5.865577, 5.451902, 15.428251], [0.008351, 7.230889, 16.667903], [5.868919, 8.943484, 17.258444], [5.872133, 6.276966, 18.227482], [0.009807, 8.077037, 19.152309], [3.918054, 5.449794, 20.001747], [-0.021924, 6.094278, 0.862075], [1.933897, 7.897659, 1.778504], [1.936266, 5.232739, 2.751916], [-0.020581, 6.95013, 3.346345], [-0.01384, 4.336186, 4.579549], [-0.002797, 7.094214, 14.214071], [1.897792, 8.868603, 13.591161], [5.865116, 6.210237, 12.622473], [-0.004367, 8.06234, 11.73941], [-0.005124, 5.392189, 10.897781], [5.863871, 7.147071, 10.000845], [-0.006516, 8.876452, 9.090653], [-0.00679, 6.244191, 8.289413], [1.945112, 8.036271, 7.356373], [5.856421, 5.358185, 6.394374], [-0.008171, 7.074755, 5.802022]]}}, {"cell": "clean Σ9(221) tilt boundary", "k_mesh": [4, 4, 2], "energy_eV": -670623.1949823946, "stress_GPa": [[1.4037, -0.0, 0.0], [-0.0, 0.1951, 0.0384], [0.0, 0.0384, -0.5038]], "total_site_moment_bohr_magnetons": 0.0, "start_made_by": "relaxation in the learned potential PET-OMat", "start_angstrom": {"symbols": ["Pd", "Pd", "Pd", "Pd", "Pd", "Pd", "Pd", "Pd", "Pd", "Pd", "Pd", "Pd", "Pd", "Pd", "Pd", "Pd", "Pd", "Pd", "Pd", "Pd", "Pd", "Pd", "Pd", "Pd", "Pd", "Pd", "Pd", "Pd", "Pd", "Pd", "Pd", "Pd", "Pd", "Pd", "Pd", "Pd", "Pd", "Pd", "Pd", "Pd", "Pd", "Pd", "Pd", "Pd", "Pd", "Pd", "Pd", "Pd", "Pd", "Pd", "Pd", "Pd", "Pd", "Pd", "Pd", "Pd", "Pd", "Pd", "Pd", "Pd", "Pd", "Pd", "Pd", "Pd", "Pd", "Pd", "Pd", "Pd", "Pd", "Pd", "Pd", "Pd", "Pd", "Pd", "Pd", "Pd", "Pd", "Pd", "Pd", "Pd", "Pd", "Pd", "Pd", "Pd", "Pd", "Pd", "Pd", "Pd", "Pd", "Pd", "Pd", "Pd", "Pd", "Pd", "Pd", "Pd"], "cell": [[8.290332, -0.0, -0.0], [0.0, 8.290332, -0.0], [-0.0, -0.829033, 21.45435]], "positions": [[0.69527, 4.89909, 16.166344], [2.076992, 0.810396, 17.327598], [0.69527, 3.049759, 17.936848], [2.076992, 5.432188, 18.452861], [0.69527, -0.615009, 19.150473], [2.076992, 1.679706, 19.903802], [0.69527, 4.024888, 20.475578], [2.076992, 6.334565, 21.094363], [0.69527, 1.134048, 0.386601], [2.076992, 3.443725, 1.005386], [0.69527, 5.788907, 1.577162], [2.076992, 8.083622, 2.330491], [0.69527, 2.036425, 3.028103], [2.076992, 4.418855, 3.544117], [0.69527, 6.658217, 4.153366], [2.076992, 2.569524, 5.31462], [2.076992, 7.167087, 15.620691], [0.69527, 1.235042, 15.027738], [2.076992, 3.478372, 14.340976], [0.69527, 5.801239, 13.632337], [2.076992, -0.168265, 13.031997], [0.69527, 2.124905, 12.386437], [2.076992, 4.421318, 11.703993], [0.69527, 6.730437, 11.05559], [2.076992, 0.738176, 10.425375], [0.69527, 3.047296, 9.776971], [2.076992, 5.343708, 9.094527], [0.69527, 7.636878, 8.448967], [2.076992, 1.667375, 7.848627], [0.69527, 3.990242, 7.139988], [2.076992, 6.233572, 6.453226], [0.69527, 0.301526, 5.860273], [3.458714, 4.89909, 16.166344], [4.840436, 0.810396, 17.327598], [3.458714, 3.049759, 17.936848], [4.840436, 5.432188, 18.452861], [3.458714, -0.615009, 19.150473], [4.840436, 1.679706, 19.903802], [3.458714, 4.024888, 20.475578], [4.840436, 6.334565, 21.094363], [3.458714, 1.134048, 0.386601], [4.840436, 3.443725, 1.005386], [3.458714, 5.788907, 1.577162], [4.840436, 8.083622, 2.330491], [3.458714, 2.036425, 3.028103], [4.840436, 4.418855, 3.544117], [3.458714, 6.658217, 4.153366], [4.840436, 2.569524, 5.31462], [4.840436, 7.167087, 15.620691], [3.458714, 1.235042, 15.027738], [4.840436, 3.478372, 14.340976], [3.458714, 5.801239, 13.632337], [4.840436, -0.168265, 13.031997], [3.458714, 2.124905, 12.386437], [4.840436, 4.421318, 11.703993], [3.458714, 6.730437, 11.05559], [4.840436, 0.738176, 10.425375], [3.458714, 3.047296, 9.776971], [4.840436, 5.343708, 9.094527], [3.458714, 7.636878, 8.448967], [4.840436, 1.667375, 7.848627], [3.458714, 3.990242, 7.139988], [4.840436, 6.233572, 6.453226], [3.458714, 0.301526, 5.860273], [6.222158, 4.89909, 16.166344], [7.60388, 0.810396, 17.327598], [6.222158, 3.049759, 17.936848], [7.60388, 5.432188, 18.452861], [6.222158, -0.615009, 19.150473], [7.60388, 1.679706, 19.903802], [6.222158, 4.024888, 20.475578], [7.60388, 6.334565, 21.094363], [6.222158, 1.134048, 0.386601], [7.60388, 3.443725, 1.005386], [6.222158, 5.788907, 1.577162], [7.60388, 8.083622, 2.330491], [6.222158, 2.036425, 3.028103], [7.60388, 4.418855, 3.544117], [6.222158, 6.658217, 4.153366], [7.60388, 2.569524, 5.31462], [7.60388, 7.167087, 15.620691], [6.222158, 1.235042, 15.027738], [7.60388, 3.478372, 14.340976], [6.222158, 5.801239, 13.632337], [7.60388, -0.168265, 13.031997], [6.222158, 2.124905, 12.386437], [7.60388, 4.421318, 11.703993], [6.222158, 6.730437, 11.05559], [7.60388, 0.738176, 10.425375], [6.222158, 3.047296, 9.776971], [7.60388, 5.343708, 9.094527], [6.222158, 7.636878, 8.448967], [7.60388, 1.667375, 7.848627], [6.222158, 3.990242, 7.139988], [7.60388, 6.233572, 6.453226], [6.222158, 0.301526, 5.860273]]}, "relaxed_by_dft_angstrom": {"symbols": ["Pd", "Pd", "Pd", "Pd", "Pd", "Pd", "Pd", "Pd", "Pd", "Pd", "Pd", "Pd", "Pd", "Pd", "Pd", "Pd", "Pd", "Pd", "Pd", "Pd", "Pd", "Pd", "Pd", "Pd", "Pd", "Pd", "Pd", "Pd", "Pd", "Pd", "Pd", "Pd", "Pd", "Pd", "Pd", "Pd", "Pd", "Pd", "Pd", "Pd", "Pd", "Pd", "Pd", "Pd", "Pd", "Pd", "Pd", "Pd", "Pd", "Pd", "Pd", "Pd", "Pd", "Pd", "Pd", "Pd", "Pd", "Pd", "Pd", "Pd", "Pd", "Pd", "Pd", "Pd", "Pd", "Pd", "Pd", "Pd", "Pd", "Pd", "Pd", "Pd", "Pd", "Pd", "Pd", "Pd", "Pd", "Pd", "Pd", "Pd", "Pd", "Pd", "Pd", "Pd", "Pd", "Pd", "Pd", "Pd", "Pd", "Pd", "Pd", "Pd", "Pd", "Pd", "Pd", "Pd"], "cell": [[8.290332, 0.0, 0.0], [0.0, 8.290332, 0.0], [0.0, -0.829033, 21.45435]], "positions": [[0.69527, 4.89909, 16.166344], [2.076992, 0.810396, 17.327598], [0.69527, 3.049759, 17.936848], [2.076992, 5.432188, 18.452861], [0.69527, -0.615009, 19.150473], [2.076992, 1.679706, 19.903802], [0.69527, 4.024888, 20.475578], [2.076992, 6.334565, 21.094363], [0.69527, 1.134048, 0.386601], [2.076992, 3.443725, 1.005386], [0.69527, 5.788907, 1.577162], [2.076992, 8.083622, 2.330491], [0.69527, 2.036425, 3.028103], [2.076992, 4.418855, 3.544117], [0.69527, 6.658217, 4.153366], [2.076992, 2.569524, 5.31462], [2.076992, 7.167087, 15.620691], [0.69527, 1.235042, 15.027738], [2.076992, 3.478372, 14.340976], [0.69527, 5.801239, 13.632337], [2.076992, -0.168265, 13.031997], [0.69527, 2.124905, 12.386437], [2.076992, 4.421318, 11.703993], [0.69527, 6.730437, 11.05559], [2.076992, 0.738176, 10.425375], [0.69527, 3.047296, 9.776971], [2.076992, 5.343708, 9.094527], [0.69527, 7.636878, 8.448967], [2.076992, 1.667375, 7.848627], [0.69527, 3.990242, 7.139988], [2.076992, 6.233572, 6.453226], [0.69527, 0.301526, 5.860273], [3.458714, 4.89909, 16.166344], [4.840436, 0.810396, 17.327598], [3.458714, 3.049759, 17.936848], [4.840436, 5.432188, 18.452861], [3.458714, -0.615009, 19.150473], [4.840436, 1.679706, 19.903802], [3.458714, 4.024888, 20.475578], [4.840436, 6.334565, 21.094363], [3.458714, 1.134048, 0.386601], [4.840436, 3.443725, 1.005386], [3.458714, 5.788907, 1.577162], [4.840436, 8.083622, 2.330491], [3.458714, 2.036425, 3.028103], [4.840436, 4.418855, 3.544117], [3.458714, 6.658217, 4.153366], [4.840436, 2.569524, 5.31462], [4.840436, 7.167087, 15.620691], [3.458714, 1.235042, 15.027738], [4.840436, 3.478372, 14.340976], [3.458714, 5.801239, 13.632337], [4.840436, -0.168265, 13.031997], [3.458714, 2.124905, 12.386437], [4.840436, 4.421318, 11.703993], [3.458714, 6.730437, 11.05559], [4.840436, 0.738176, 10.425375], [3.458714, 3.047296, 9.776971], [4.840436, 5.343708, 9.094527], [3.458714, 7.636878, 8.448967], [4.840436, 1.667375, 7.848627], [3.458714, 3.990242, 7.139988], [4.840436, 6.233572, 6.453226], [3.458714, 0.301526, 5.860273], [6.222158, 4.89909, 16.166344], [7.60388, 0.810396, 17.327598], [6.222158, 3.049759, 17.936848], [7.60388, 5.432188, 18.452861], [6.222158, -0.615009, 19.150473], [7.60388, 1.679706, 19.903802], [6.222158, 4.024888, 20.475578], [7.60388, 6.334565, 21.094363], [6.222158, 1.134048, 0.386601], [7.60388, 3.443725, 1.005386], [6.222158, 5.788907, 1.577162], [7.60388, 8.083622, 2.330491], [6.222158, 2.036425, 3.028103], [7.60388, 4.418855, 3.544117], [6.222158, 6.658217, 4.153366], [7.60388, 2.569524, 5.31462], [7.60388, 7.167087, 15.620691], [6.222158, 1.235042, 15.027738], [7.60388, 3.478372, 14.340976], [6.222158, 5.801239, 13.632337], [7.60388, -0.168265, 13.031997], [6.222158, 2.124905, 12.386437], [7.60388, 4.421318, 11.703993], [6.222158, 6.730437, 11.05559], [7.60388, 0.738176, 10.425375], [6.222158, 3.047296, 9.776971], [7.60388, 5.343708, 9.094527], [6.222158, 7.636878, 8.448967], [7.60388, 1.667375, 7.848627], [6.222158, 3.990242, 7.139988], [7.60388, 6.233572, 6.453226], [6.222158, 0.301526, 5.860273]]}}, {"cell": "Σ9(221) tilt boundary with one Mo", "site": "in place of one Pd, 0.1 Å from site 1, with like sites only 2.76 Å apart, 10 neighbours at 2.46–2.76 Å and the next at 3.81", "energy_from_the_grain_eV": -0.135, "k_mesh": [4, 4, 2], "energy_eV": -668606.3424820196, "stress_GPa": [[1.3093, -0.0, 0.0], [-0.0, 0.3262, -0.026], [0.0, -0.026, -0.0978]], "total_site_moment_bohr_magnetons": 0.0, "start_made_by": "relaxation in the learned potential PET-OMat", "start_angstrom": {"symbols": ["Mo", "Pd", "Pd", "Pd", "Pd", "Pd", "Pd", "Pd", "Pd", "Pd", "Pd", "Pd", "Pd", "Pd", "Pd", "Pd", "Pd", "Pd", "Pd", "Pd", "Pd", "Pd", "Pd", "Pd", "Pd", "Pd", "Pd", "Pd", "Pd", "Pd", "Pd", "Pd", "Pd", "Pd", "Pd", "Pd", "Pd", "Pd", "Pd", "Pd", "Pd", "Pd", "Pd", "Pd", "Pd", "Pd", "Pd", "Pd", "Pd", "Pd", "Pd", "Pd", "Pd", "Pd", "Pd", "Pd", "Pd", "Pd", "Pd", "Pd", "Pd", "Pd", "Pd", "Pd", "Pd", "Pd", "Pd", "Pd", "Pd", "Pd", "Pd", "Pd", "Pd", "Pd", "Pd", "Pd", "Pd", "Pd", "Pd", "Pd", "Pd", "Pd", "Pd", "Pd", "Pd", "Pd", "Pd", "Pd", "Pd", "Pd", "Pd", "Pd", "Pd", "Pd", "Pd", "Pd"], "cell": [[8.290332, 0.0, 0.0], [0.0, 8.290332, 0.0], [0.0, -0.829033, 21.45435]], "positions": [[0.696214, 4.972528, 16.153142], [2.089109, 0.825559, 17.341332], [0.696214, 3.106376, 17.748905], [2.060385, 5.487053, 18.356548], [0.696214, -0.580279, 19.16222], [2.066849, 1.720143, 19.896955], [0.696214, 4.053019, 20.405377], [2.073353, 6.346667, 21.077643], [0.696214, 1.150736, 0.383817], [2.07637, 3.469732, 0.987214], [0.696214, 5.803905, 1.559552], [2.07593, 8.095518, 2.332653], [0.696214, 2.054238, 3.020361], [2.077672, 4.42866, 3.532844], [0.696214, 6.663682, 4.154282], [2.075512, 2.581562, 5.317289], [2.057925, 7.094065, 15.714711], [0.696214, 1.181593, 15.052956], [2.042296, 3.462705, 14.429003], [0.696214, 5.767921, 13.707485], [2.078588, -0.194035, 13.066004], [0.696214, 2.100274, 12.421613], [2.076602, 4.403232, 11.740281], [0.696214, 6.714552, 11.087138], [2.076037, 0.724473, 10.439687], [0.696214, 3.039182, 9.805187], [2.075737, 5.339413, 9.114689], [0.696214, 7.634899, 8.454968], [2.076653, 1.668105, 7.85758], [0.696214, 3.991706, 7.15717], [2.077148, 6.236223, 6.46], [0.696214, 0.306839, 5.864067], [3.441909, 4.859232, 16.156383], [4.84138, 0.82089, 17.336362], [3.461276, 3.057917, 17.95556], [4.84138, 5.47057, 18.424354], [3.460104, -0.588217, 19.165528], [4.84138, 1.708622, 19.921383], [3.457507, 4.064536, 20.455387], [4.84138, 6.35884, 21.097165], [3.456079, 1.150721, 0.393733], [4.84138, 3.465442, 1.008051], [3.459122, 5.80852, 1.570827], [4.84138, 8.098227, 2.338514], [3.458106, 2.051559, 3.028808], [4.84138, 4.432291, 3.54318], [3.457567, 6.66637, 4.156307], [4.84138, 2.579583, 5.31691], [4.84138, 7.145133, 15.646492], [3.462259, 1.211588, 15.032727], [4.84138, 3.4725, 14.324259], [3.458333, 5.794439, 13.646271], [4.84138, -0.177001, 13.038276], [3.455386, 2.113653, 12.397006], [4.84138, 4.416184, 11.70693], [3.458816, 6.721755, 11.06728], [4.84138, 0.724029, 10.419504], [3.458695, 3.038936, 9.788329], [4.84138, 5.340595, 9.101616], [3.457756, 7.632527, 8.452038], [4.84138, 1.667283, 7.84986], [3.458136, 3.992524, 7.150233], [4.84138, 6.23561, 6.455413], [3.458635, 0.308636, 5.863422], [6.240851, 4.859232, 16.156383], [7.593651, 0.825559, 17.341332], [6.221484, 3.057917, 17.95556], [7.622376, 5.487053, 18.356548], [6.222656, -0.588217, 19.165528], [7.615911, 1.720143, 19.896955], [6.225253, 4.064536, 20.455387], [7.609408, 6.346667, 21.077643], [6.226681, 1.150721, 0.393733], [7.60639, 3.469732, 0.987214], [6.223638, 5.80852, 1.570827], [7.60683, 8.095518, 2.332653], [6.224654, 2.051559, 3.028808], [7.605088, 4.42866, 3.532844], [6.225193, 6.66637, 4.156307], [7.607248, 2.581562, 5.317289], [7.624835, 7.094065, 15.714711], [6.220501, 1.211588, 15.032727], [7.640464, 3.462705, 14.429003], [6.224427, 5.794439, 13.646271], [7.604172, -0.194035, 13.066004], [6.227374, 2.113653, 12.397006], [7.606158, 4.403232, 11.740281], [6.223944, 6.721755, 11.06728], [7.606723, 0.724473, 10.439687], [6.224066, 3.038936, 9.788329], [7.607024, 5.339413, 9.114689], [6.225004, 7.632527, 8.452038], [7.606107, 1.668105, 7.85758], [6.224624, 3.992524, 7.150233], [7.605612, 6.236223, 6.46], [6.224125, 0.308636, 5.863422]]}, "relaxed_by_dft_angstrom": {"symbols": ["Mo", "Pd", "Pd", "Pd", "Pd", "Pd", "Pd", "Pd", "Pd", "Pd", "Pd", "Pd", "Pd", "Pd", "Pd", "Pd", "Pd", "Pd", "Pd", "Pd", "Pd", "Pd", "Pd", "Pd", "Pd", "Pd", "Pd", "Pd", "Pd", "Pd", "Pd", "Pd", "Pd", "Pd", "Pd", "Pd", "Pd", "Pd", "Pd", "Pd", "Pd", "Pd", "Pd", "Pd", "Pd", "Pd", "Pd", "Pd", "Pd", "Pd", "Pd", "Pd", "Pd", "Pd", "Pd", "Pd", "Pd", "Pd", "Pd", "Pd", "Pd", "Pd", "Pd", "Pd", "Pd", "Pd", "Pd", "Pd", "Pd", "Pd", "Pd", "Pd", "Pd", "Pd", "Pd", "Pd", "Pd", "Pd", "Pd", "Pd", "Pd", "Pd", "Pd", "Pd", "Pd", "Pd", "Pd", "Pd", "Pd", "Pd", "Pd", "Pd", "Pd", "Pd", "Pd", "Pd"], "cell": [[8.290332, 0.0, 0.0], [0.0, 8.290332, 0.0], [0.0, -0.829033, 21.45435]], "positions": [[0.696214, 4.97016, 16.15595], [2.08837, 0.804444, 17.345187], [0.696214, 3.093547, 17.741391], [2.062603, 5.471044, 18.361556], [0.696214, -0.59379, 19.166206], [2.066201, 1.718679, 19.894072], [0.696214, 4.051331, 20.401302], [2.074241, 6.343362, 21.085367], [0.696214, 1.152452, 0.377078], [2.075926, 3.472262, 0.989243], [0.696214, 5.805068, 1.55814], [2.077116, 8.105413, 2.326655], [0.696214, 2.064938, 3.02328], [2.076838, 4.438688, 3.538788], [0.696214, 6.683493, 4.146893], [2.075269, 2.58219, 5.3195], [2.056229, 7.090227, 15.701037], [0.696214, 1.167611, 15.052891], [2.041123, 3.461143, 14.43928], [0.696214, 5.759528, 13.702039], [2.077986, -0.194427, 13.060384], [0.696214, 2.109747, 12.431557], [2.077222, 4.403609, 11.74305], [0.696214, 6.710504, 11.079332], [2.076643, 0.728845, 10.452324], [0.696214, 3.037595, 9.804637], [2.07609, 5.33535, 9.108822], [0.696214, 7.63221, 8.462231], [2.076054, 1.665343, 7.86465], [0.696214, 3.989329, 7.160081], [2.076076, 6.236262, 6.451458], [0.696214, 0.309159, 5.875014], [3.450014, 4.874186, 16.156606], [4.84138, 0.798269, 17.343162], [3.460744, 3.044281, 17.940114], [4.84138, 5.455121, 18.431369], [3.460118, -0.597711, 19.17497], [4.84138, 1.708768, 19.923278], [3.456332, 4.061091, 20.450581], [4.84138, 6.3562, 21.10522], [3.45755, 1.156011, 0.392354], [4.84138, 3.472566, 1.012653], [3.458912, 5.809289, 1.571156], [4.84138, 8.106349, 2.337964], [3.45808, 2.062472, 3.032998], [4.84138, 4.442627, 3.550276], [3.456562, 6.684672, 4.150516], [4.84138, 2.580631, 5.318958], [4.84138, 7.154605, 15.620203], [3.460397, 1.215863, 15.039264], [4.84138, 3.478667, 14.327941], [3.461091, 5.796516, 13.633708], [4.84138, -0.172653, 13.027268], [3.455111, 2.120196, 12.405723], [4.84138, 4.417324, 11.704864], [3.45739, 6.718651, 11.053746], [4.84138, 0.729638, 10.427922], [3.458239, 3.039082, 9.786776], [4.84138, 5.33646, 9.092593], [3.457985, 7.630517, 8.453635], [4.84138, 1.665228, 7.855631], [3.457945, 3.990813, 7.150403], [4.84138, 6.234705, 6.445019], [3.459505, 0.311702, 5.872429], [6.232746, 4.874186, 16.156606], [7.59439, 0.804444, 17.345187], [6.222016, 3.044281, 17.940114], [7.620157, 5.471044, 18.361556], [6.222642, -0.597711, 19.17497], [7.616559, 1.718679, 19.894072], [6.226428, 4.061091, 20.450581], [7.608519, 6.343362, 21.085367], [6.225211, 1.156011, 0.392354], [7.606834, 3.472262, 0.989243], [6.223848, 5.809289, 1.571156], [7.605644, 8.105413, 2.326655], [6.22468, 2.062472, 3.032998], [7.605922, 4.438688, 3.538788], [6.226198, 6.684672, 4.150516], [7.607491, 2.58219, 5.3195], [7.626531, 7.090227, 15.701037], [6.222363, 1.215863, 15.039264], [7.641637, 3.461143, 14.43928], [6.221669, 5.796516, 13.633708], [7.604774, -0.194427, 13.060384], [6.227649, 2.120196, 12.405723], [7.605538, 4.403609, 11.74305], [6.225371, 6.718651, 11.053746], [7.606117, 0.728845, 10.452324], [6.224521, 3.039082, 9.786776], [7.60667, 5.33535, 9.108822], [6.224775, 7.630517, 8.453635], [7.606706, 1.665343, 7.86465], [6.224815, 3.990813, 7.150403], [7.606684, 6.236262, 6.451458], [6.223255, 0.311702, 5.872429]]}}, {"cell": "Σ9(221) tilt boundary with one Mo", "site": "in place of one Pd, 0.0 Å from site 8, with like sites only 2.76 Å apart, 12 neighbours at 2.67–2.77 Å and the next at 3.89", "energy_from_the_grain_eV": 0.039, "k_mesh": [4, 4, 2], "energy_eV": -668606.1723840681, "stress_GPa": [[1.4139, -0.0, 0.0], [-0.0, 0.2381, 0.1269], [0.0, 0.1269, -0.4943]], "total_site_moment_bohr_magnetons": 0.0, "start_made_by": "relaxation in the learned potential PET-OMat", "start_angstrom": {"symbols": ["Pd", "Pd", "Pd", "Pd", "Pd", "Pd", "Mo", "Pd", "Pd", "Pd", "Pd", "Pd", "Pd", "Pd", "Pd", "Pd", "Pd", "Pd", "Pd", "Pd", "Pd", "Pd", "Pd", "Pd", "Pd", "Pd", "Pd", "Pd", "Pd", "Pd", "Pd", "Pd", "Pd", "Pd", "Pd", "Pd", "Pd", "Pd", "Pd", "Pd", "Pd", "Pd", "Pd", "Pd", "Pd", "Pd", "Pd", "Pd", "Pd", "Pd", "Pd", "Pd", "Pd", "Pd", "Pd", "Pd", "Pd", "Pd", "Pd", "Pd", "Pd", "Pd", "Pd", "Pd", "Pd", "Pd", "Pd", "Pd", "Pd", "Pd", "Pd", "Pd", "Pd", "Pd", "Pd", "Pd", "Pd", "Pd", "Pd", "Pd", "Pd", "Pd", "Pd", "Pd", "Pd", "Pd", "Pd", "Pd", "Pd", "Pd", "Pd", "Pd", "Pd", "Pd", "Pd", "Pd"], "cell": [[8.290332, 0.0, 0.0], [0.0, 8.290332, 0.0], [0.0, -0.829033, 21.45435]], "positions": [[0.696214, 4.911474, 16.173288], [2.078362, 0.810295, 17.335096], [0.696214, 3.077512, 18.002738], [2.058605, 5.409403, 18.509312], [0.696214, -0.605926, 19.162894], [2.057507, 1.713744, 19.913208], [0.696214, 4.01752, 20.499999], [2.054425, 6.293362, 21.093933], [0.696214, 1.134909, 0.386479], [2.057637, 3.488539, 0.973101], [0.696214, 5.78414, 1.556646], [2.076946, 8.08379, 2.331132], [0.696214, 2.047836, 3.00617], [2.081828, 4.42598, 3.549253], [0.696214, 6.655016, 4.167907], [2.076842, 2.560084, 5.305632], [2.075811, 7.175086, 15.620079], [0.696214, 1.236636, 15.030845], [2.078708, 3.483477, 14.351461], [0.696214, 5.805045, 13.635144], [2.078567, -0.163982, 13.032836], [0.696214, 2.131761, 12.393332], [2.077915, 4.424811, 11.708384], [0.696214, 6.733115, 11.057335], [2.078061, 0.744262, 10.43149], [0.696214, 3.051886, 9.779288], [2.077892, 5.344234, 9.095199], [0.696214, 7.642394, 8.457315], [2.077575, 1.67301, 7.852255], [0.696214, 3.990137, 7.131843], [2.077806, 6.238127, 6.462607], [0.696214, 0.303879, 5.867701], [3.453307, 4.917938, 16.180044], [4.84138, 0.799641, 17.334741], [3.46134, 3.043349, 17.922816], [4.84138, 5.410448, 18.470503], [3.460853, -0.615737, 19.169191], [4.84138, 1.692105, 19.904179], [3.40438, 4.021523, 20.471351], [4.84138, 6.325518, 21.103702], [3.457511, 1.14349, 0.383849], [4.84138, 3.474805, 1.003682], [3.463691, 5.800685, 1.591676], [4.84138, 8.096209, 2.335419], [3.457813, 2.049271, 3.009397], [4.84138, 4.42853, 3.558308], [3.459975, 6.669603, 4.163231], [4.84138, 2.563645, 5.309797], [4.84138, 7.17125, 15.619015], [3.459228, 1.2403, 15.035827], [4.84138, 3.482268, 14.352099], [3.460169, 5.802729, 13.637812], [4.84138, -0.163862, 13.036007], [3.459364, 2.130503, 12.393755], [4.84138, 4.423364, 11.709183], [3.459606, 6.732284, 11.060201], [4.84138, 0.743506, 10.432887], [3.459542, 3.05137, 9.780363], [4.84138, 5.343952, 9.096553], [3.46004, 7.640438, 8.45861], [4.84138, 1.672955, 7.853919], [3.458722, 3.989884, 7.134797], [4.84138, 6.235439, 6.460972], [3.460081, 0.303343, 5.874678], [6.229453, 4.917938, 16.180044], [7.604398, 0.810295, 17.335096], [6.22142, 3.043349, 17.922816], [7.624156, 5.409403, 18.509312], [6.221907, -0.615737, 19.169191], [7.625253, 1.713744, 19.913208], [6.27838, 4.021523, 20.471351], [7.628336, 6.293362, 21.093933], [6.22525, 1.14349, 0.383849], [7.625123, 3.488539, 0.973101], [6.21907, 5.800685, 1.591676], [7.605814, 8.08379, 2.331132], [6.224948, 2.049271, 3.009397], [7.600932, 4.42598, 3.549253], [6.222785, 6.669603, 4.163231], [7.605919, 2.560084, 5.305632], [7.606949, 7.175086, 15.620079], [6.223532, 1.2403, 15.035827], [7.604052, 3.483477, 14.351461], [6.222591, 5.802729, 13.637812], [7.604193, -0.163982, 13.032836], [6.223397, 2.130503, 12.393755], [7.604846, 4.424811, 11.708384], [6.223155, 6.732284, 11.060201], [7.6047, 0.744262, 10.43149], [6.223218, 3.05137, 9.780363], [7.604868, 5.344234, 9.095199], [6.222721, 7.640438, 8.45861], [7.605186, 1.67301, 7.852255], [6.224039, 3.989884, 7.134797], [7.604955, 6.238127, 6.462607], [6.222679, 0.303343, 5.874678]]}, "relaxed_by_dft_angstrom": {"symbols": ["Pd", "Pd", "Pd", "Pd", "Pd", "Pd", "Mo", "Pd", "Pd", "Pd", "Pd", "Pd", "Pd", "Pd", "Pd", "Pd", "Pd", "Pd", "Pd", "Pd", "Pd", "Pd", "Pd", "Pd", "Pd", "Pd", "Pd", "Pd", "Pd", "Pd", "Pd", "Pd", "Pd", "Pd", "Pd", "Pd", "Pd", "Pd", "Pd", "Pd", "Pd", "Pd", "Pd", "Pd", "Pd", "Pd", "Pd", "Pd", "Pd", "Pd", "Pd", "Pd", "Pd", "Pd", "Pd", "Pd", "Pd", "Pd", "Pd", "Pd", "Pd", "Pd", "Pd", "Pd", "Pd", "Pd", "Pd", "Pd", "Pd", "Pd", "Pd", "Pd", "Pd", "Pd", "Pd", "Pd", "Pd", "Pd", "Pd", "Pd", "Pd", "Pd", "Pd", "Pd", "Pd", "Pd", "Pd", "Pd", "Pd", "Pd", "Pd", "Pd", "Pd", "Pd", "Pd", "Pd"], "cell": [[8.290332, 0.0, 0.0], [0.0, 8.290332, 0.0], [0.0, -0.829033, 21.45435]], "positions": [[0.696214, 4.925343, 16.180432], [2.077735, 0.795083, 17.339693], [0.696214, 3.065728, 17.988596], [2.06275, 5.396006, 18.512031], [0.696214, -0.612511, 19.167043], [2.0564, 1.717166, 19.912105], [0.696214, 4.013748, 20.486975], [2.054663, 6.284594, 21.099462], [0.696214, 1.131607, 0.382689], [2.058624, 3.490605, 0.974185], [0.696214, 5.776724, 1.555429], [2.077222, 8.088008, 2.321235], [0.696214, 2.054293, 3.009983], [2.082598, 4.434238, 3.549453], [0.696214, 6.67255, 4.157836], [2.076396, 2.565584, 5.307403], [2.077579, 7.177284, 15.606249], [0.696214, 1.237869, 15.038735], [2.077225, 3.486334, 14.357717], [0.696214, 5.805622, 13.629941], [2.078906, -0.162539, 13.027272], [0.696214, 2.135862, 12.402312], [2.077679, 4.423466, 11.711483], [0.696214, 6.727498, 11.047236], [2.077687, 0.74825, 10.441729], [0.696214, 3.051779, 9.77828], [2.078191, 5.34031, 9.088194], [0.696214, 7.640885, 8.461047], [2.077, 1.67163, 7.858214], [0.696214, 3.990117, 7.13399], [2.077986, 6.238969, 6.454732], [0.696214, 0.307234, 5.877332], [3.449105, 4.922353, 16.180568], [4.84138, 0.775791, 17.337427], [3.469895, 3.030889, 17.912997], [4.84138, 5.402438, 18.467959], [3.457467, -0.623794, 19.176196], [4.84138, 1.687062, 19.904757], [3.414141, 4.016903, 20.468911], [4.84138, 6.324157, 21.108077], [3.454545, 1.148654, 0.381253], [4.84138, 3.47558, 1.007203], [3.468103, 5.802474, 1.59402], [4.84138, 8.10079, 2.330596], [3.457482, 2.054668, 3.01494], [4.84138, 4.438675, 3.563819], [3.457979, 6.687538, 4.162551], [4.84138, 2.56677, 5.311274], [4.84138, 7.167198, 15.602378], [3.460162, 1.240232, 15.041623], [4.84138, 3.485767, 14.35865], [3.459332, 5.803479, 13.630409], [4.84138, -0.163454, 13.028149], [3.458975, 2.134728, 12.402154], [4.84138, 4.421254, 11.712471], [3.459172, 6.726881, 11.048766], [4.84138, 0.747623, 10.443293], [3.4595, 3.051317, 9.779011], [4.84138, 5.340243, 9.090542], [3.459702, 7.639324, 8.46284], [4.84138, 1.671058, 7.861098], [3.459544, 3.989077, 7.135097], [4.84138, 6.239924, 6.455515], [3.459369, 0.311426, 5.884496], [6.233655, 4.922353, 16.180568], [7.605025, 0.795083, 17.339693], [6.212865, 3.030889, 17.912997], [7.62001, 5.396006, 18.512031], [6.225294, -0.623794, 19.176196], [7.626361, 1.717166, 19.912105], [6.268619, 4.016903, 20.468911], [7.628097, 6.284594, 21.099462], [6.228215, 1.148654, 0.381253], [7.624136, 3.490605, 0.974185], [6.214657, 5.802474, 1.59402], [7.605539, 8.088008, 2.321235], [6.225279, 2.054668, 3.01494], [7.600162, 4.434238, 3.549453], [6.224782, 6.687538, 4.162551], [7.606364, 2.565584, 5.307403], [7.605181, 7.177284, 15.606249], [6.222598, 1.240232, 15.041623], [7.605535, 3.486334, 14.357717], [6.223429, 5.803479, 13.630409], [7.603854, -0.162539, 13.027272], [6.223785, 2.134728, 12.402154], [7.605081, 4.423466, 11.711483], [6.223588, 6.726881, 11.048766], [7.605073, 0.74825, 10.441729], [6.22326, 3.051317, 9.779011], [7.604569, 5.34031, 9.088194], [6.223059, 7.639324, 8.46284], [7.605761, 1.67163, 7.858214], [6.223216, 3.989077, 7.135097], [7.604775, 6.238969, 6.454732], [6.223391, 0.311426, 5.884496]]}}, {"cell": "Σ9(221) tilt boundary with one Mo", "site": "in place of one Pd, 0.0 Å from site 10, with like sites only 2.76 Å apart, 12 neighbours at 2.66–2.76 Å and the next at 3.87", "energy_from_the_grain_eV": 0.119, "k_mesh": [4, 4, 2], "energy_eV": -668606.092278015, "stress_GPa": [[1.3536, -0.0, 0.0], [-0.0, 0.3081, 0.1101], [0.0, 0.1101, -0.4328]], "total_site_moment_bohr_magnetons": 0.0, "start_made_by": "relaxation in the learned potential PET-OMat", "start_angstrom": {"symbols": ["Pd", "Pd", "Pd", "Pd", "Pd", "Pd", "Pd", "Pd", "Pd", "Pd", "Pd", "Pd", "Pd", "Pd", "Pd", "Pd", "Pd", "Pd", "Pd", "Pd", "Pd", "Pd", "Pd", "Pd", "Pd", "Pd", "Pd", "Pd", "Pd", "Pd", "Pd", "Pd", "Pd", "Pd", "Pd", "Pd", "Pd", "Pd", "Pd", "Pd", "Pd", "Pd", "Pd", "Pd", "Pd", "Pd", "Pd", "Pd", "Pd", "Pd", "Pd", "Pd", "Pd", "Pd", "Pd", "Pd", "Pd", "Pd", "Pd", "Pd", "Pd", "Pd", "Pd", "Pd", "Pd", "Pd", "Pd", "Pd", "Pd", "Pd", "Pd", "Pd", "Pd", "Pd", "Pd", "Pd", "Pd", "Pd", "Pd", "Pd", "Pd", "Pd", "Pd", "Pd", "Pd", "Pd", "Pd", "Pd", "Pd", "Pd", "Pd", "Pd", "Mo", "Pd", "Pd", "Pd"], "cell": [[8.290332, 0.0, 0.0], [0.0, 8.290332, 0.0], [0.0, -0.829033, 21.45435]], "positions": [[0.696239, 4.879955, 16.159852], [2.076473, 0.827734, 17.331613], [0.695827, 3.06333, 17.954544], [2.077261, 5.452987, 18.447295], [0.695916, -0.596424, 19.155777], [2.077998, 1.695472, 19.913777], [0.695736, 4.046742, 20.481627], [2.077551, 6.35338, 21.099645], [0.696383, 1.152348, 0.394747], [2.077835, 3.465785, 1.011043], [0.694974, 5.807302, 1.585616], [2.078153, 8.101948, 2.341587], [0.698422, 2.057313, 3.031231], [2.07886, 4.442912, 3.553426], [0.692283, 6.673906, 4.162978], [2.079694, 2.582653, 5.313256], [2.076964, 7.161362, 15.644091], [0.694242, 1.223414, 15.025072], [2.077441, 3.469236, 14.333173], [0.695637, 5.797619, 13.637197], [2.078347, -0.177538, 13.044481], [0.695066, 2.114703, 12.374139], [2.075602, 4.408553, 11.698562], [0.696726, 6.729093, 11.059798], [2.08129, 0.722972, 10.437222], [0.668239, 3.014463, 9.737488], [2.073755, 5.337343, 9.099843], [0.673966, 7.671824, 8.44031], [2.034061, 1.660687, 7.856267], [0.673911, 3.939664, 7.164057], [2.076957, 6.229483, 6.468353], [0.698331, 0.323458, 5.899326], [3.459658, 4.88385, 16.165462], [4.842844, 0.827734, 17.331613], [3.459658, 3.062015, 17.95375], [4.842056, 5.452987, 18.447295], [3.459658, -0.597334, 19.155996], [4.841318, 1.695472, 19.913777], [3.459658, 4.046915, 20.481184], [4.841765, 6.35338, 21.099645], [3.459658, 1.151309, 0.393846], [4.841481, 3.465785, 1.011043], [3.459658, 5.810949, 1.586322], [4.841163, 8.101948, 2.341587], [3.459658, 2.060608, 3.027521], [4.840456, 4.442912, 3.553426], [3.459658, 6.679672, 4.170124], [4.839622, 2.582653, 5.313256], [4.842353, 7.161362, 15.644091], [3.459658, 1.227813, 15.033358], [4.841875, 3.469236, 14.333173], [3.459658, 5.799991, 13.649955], [4.840969, -0.177538, 13.044481], [3.459658, 2.112991, 12.392857], [4.843714, 4.408553, 11.698562], [3.459658, 6.714046, 11.069567], [4.838026, 0.722972, 10.437222], [3.459658, 3.019345, 9.781369], [4.845561, 5.337343, 9.099843], [3.459658, 7.637125, 8.458335], [4.885256, 1.660687, 7.856267], [3.459658, 3.977651, 7.155931], [4.842359, 6.229483, 6.468353], [3.459658, 0.325771, 5.879697], [6.223078, 4.879955, 16.159852], [7.604824, 0.828701, 17.329751], [6.223489, 3.06333, 17.954544], [7.604824, 5.454374, 18.44406], [6.2234, -0.596424, 19.155777], [7.604824, 1.695966, 19.915175], [6.223581, 4.046742, 20.481627], [7.604824, 6.353648, 21.09861], [6.222933, 1.152348, 0.394747], [7.604824, 3.466526, 1.017546], [6.224342, 5.807302, 1.585616], [7.604824, 8.103073, 2.337084], [6.220895, 2.057313, 3.031231], [7.604824, 4.432066, 3.572958], [6.227034, 6.673906, 4.162978], [7.604824, 2.532776, 5.320824], [7.604824, 7.156771, 15.648083], [6.225074, 1.223414, 15.025072], [7.604824, 3.467951, 14.324211], [6.223679, 5.797619, 13.637197], [7.604824, -0.174483, 13.030885], [6.22425, 2.114703, 12.374139], [7.604824, 4.417804, 11.691612], [6.22259, 6.729093, 11.059798], [7.604824, 0.743319, 10.37651], [6.251077, 3.014463, 9.737488], [7.604824, 5.352125, 9.095146], [6.24535, 7.671824, 8.44031], [7.604824, 1.639443, 7.829074], [6.245405, 3.939664, 7.164057], [7.604824, 6.217361, 6.453462], [6.220986, 0.323458, 5.899326]]}, "relaxed_by_dft_angstrom": {"symbols": ["Pd", "Pd", "Pd", "Pd", "Pd", "Pd", "Pd", "Pd", "Pd", "Pd", "Pd", "Pd", "Pd", "Pd", "Pd", "Pd", "Pd", "Pd", "Pd", "Pd", "Pd", "Pd", "Pd", "Pd", "Pd", "Pd", "Pd", "Pd", "Pd", "Pd", "Pd", "Pd", "Pd", "Pd", "Pd", "Pd", "Pd", "Pd", "Pd", "Pd", "Pd", "Pd", "Pd", "Pd", "Pd", "Pd", "Pd", "Pd", "Pd", "Pd", "Pd", "Pd", "Pd", "Pd", "Pd", "Pd", "Pd", "Pd", "Pd", "Pd", "Pd", "Pd", "Pd", "Pd", "Pd", "Pd", "Pd", "Pd", "Pd", "Pd", "Pd", "Pd", "Pd", "Pd", "Pd", "Pd", "Pd", "Pd", "Pd", "Pd", "Pd", "Pd", "Pd", "Pd", "Pd", "Pd", "Pd", "Pd", "Pd", "Pd", "Pd", "Pd", "Mo", "Pd", "Pd", "Pd"], "cell": [[8.290332, 0.0, 0.0], [0.0, 8.290332, 0.0], [0.0, -0.829033, 21.45435]], "positions": [[0.694122, 4.886394, 16.159838], [2.076258, 0.808813, 17.337889], [0.695605, 3.052171, 17.945509], [2.077119, 5.439186, 18.4452], [0.695962, -0.607519, 19.159776], [2.077183, 1.693494, 19.913467], [0.695581, 4.042946, 20.478163], [2.07788, 6.35043, 21.103621], [0.696781, 1.155056, 0.391911], [2.076798, 3.469337, 1.012038], [0.693969, 5.810663, 1.58319], [2.077643, 8.112293, 2.338515], [0.698975, 2.068998, 3.034642], [2.07654, 4.455677, 3.557339], [0.695042, 6.690728, 4.156438], [2.086438, 2.578159, 5.307084], [2.078353, 7.158959, 15.635516], [0.694693, 1.222524, 15.030986], [2.075995, 3.471387, 14.336409], [0.695111, 5.800429, 13.628145], [2.077871, -0.175666, 13.045749], [0.693693, 2.119609, 12.37672], [2.0769, 4.40897, 11.702355], [0.69671, 6.729192, 11.047448], [2.085388, 0.72552, 10.451861], [0.669947, 3.017203, 9.736011], [2.070994, 5.334937, 9.095143], [0.672845, 7.673487, 8.446773], [2.038516, 1.660842, 7.864264], [0.675327, 3.935295, 7.158668], [2.075832, 6.226138, 6.464532], [0.698883, 0.317671, 5.908579], [3.459658, 4.88578, 16.165907], [4.843058, 0.808813, 17.337889], [3.459658, 3.049809, 17.946976], [4.842197, 5.439186, 18.4452], [3.459658, -0.609329, 19.158858], [4.842134, 1.693494, 19.913467], [3.459658, 4.043901, 20.476253], [4.841436, 6.35043, 21.103621], [3.459658, 1.153435, 0.386888], [4.842518, 3.469337, 1.012038], [3.459658, 5.812586, 1.585624], [4.841673, 8.112293, 2.338515], [3.459658, 2.077202, 3.021167], [4.842776, 4.455677, 3.557339], [3.459658, 6.699809, 4.166873], [4.832878, 2.578159, 5.307084], [4.840964, 7.158959, 15.635516], [3.459658, 1.231991, 15.045341], [4.843321, 3.471387, 14.336409], [3.459658, 5.799596, 13.645909], [4.841445, -0.175666, 13.045749], [3.459658, 2.116082, 12.402785], [4.842416, 4.40897, 11.702355], [3.459658, 6.710381, 11.064892], [4.833928, 0.72552, 10.451861], [3.459658, 3.020574, 9.780779], [4.848322, 5.334937, 9.095143], [3.459658, 7.635381, 8.469903], [4.8808, 1.660842, 7.864264], [3.459658, 3.973518, 7.159476], [4.843484, 6.226138, 6.464532], [3.459658, 0.322853, 5.901619], [6.225194, 4.886394, 16.159838], [7.604824, 0.809038, 17.335399], [6.223712, 3.052171, 17.945509], [7.604824, 5.439863, 18.44613], [6.223354, -0.607519, 19.159776], [7.604824, 1.693498, 19.916511], [6.223735, 4.042946, 20.478163], [7.604824, 6.352356, 21.102867], [6.222536, 1.155056, 0.391911], [7.604824, 3.469514, 1.020874], [6.225347, 5.810663, 1.58319], [7.604824, 8.113509, 2.337181], [6.220341, 2.068998, 3.034642], [7.604824, 4.442856, 3.580904], [6.224274, 6.690728, 4.156438], [7.604824, 2.531474, 5.324863], [7.604824, 7.158215, 15.629497], [6.224623, 1.222524, 15.030986], [7.604824, 3.471225, 14.324138], [6.224206, 5.800429, 13.628145], [7.604824, -0.17122, 13.021683], [6.225623, 2.119609, 12.37672], [7.604824, 4.418358, 11.686564], [6.222606, 6.729192, 11.047448], [7.604824, 0.753653, 10.381134], [6.249369, 3.017203, 9.736011], [7.604824, 5.355587, 9.085665], [6.246472, 7.673487, 8.446773], [7.604824, 1.635147, 7.831121], [6.243989, 3.935295, 7.158668], [7.604824, 6.204211, 6.443714], [6.220433, 0.317671, 5.908579]]}}, {"cell": "clean Σ5(100) twist boundary", "k_mesh": [4, 4, 2], "energy_eV": -698565.9906423743, "stress_GPa": [[2.1605, 0.0, -0.0], [0.0, 2.1605, -0.0], [-0.0, -0.0, -0.3227]], "total_site_moment_bohr_magnetons": 0.0, "start_made_by": "relaxation in the learned potential PET-OMat", "start_angstrom": {"symbols": ["Pd", "Pd", "Pd", "Pd", "Pd", "Pd", "Pd", "Pd", "Pd", "Pd", "Pd", "Pd", "Pd", "Pd", "Pd", "Pd", "Pd", "Pd", "Pd", "Pd", "Pd", "Pd", "Pd", "Pd", "Pd", "Pd", "Pd", "Pd", "Pd", "Pd", "Pd", "Pd", "Pd", "Pd", "Pd", "Pd", "Pd", "Pd", "Pd", "Pd", "Pd", "Pd", "Pd", "Pd", "Pd", "Pd", "Pd", "Pd", "Pd", "Pd", "Pd", "Pd", "Pd", "Pd", "Pd", "Pd", "Pd", "Pd", "Pd", "Pd", "Pd", "Pd", "Pd", "Pd", "Pd", "Pd", "Pd", "Pd", "Pd", "Pd", "Pd", "Pd", "Pd", "Pd", "Pd", "Pd", "Pd", "Pd", "Pd", "Pd", "Pd", "Pd", "Pd", "Pd", "Pd", "Pd", "Pd", "Pd", "Pd", "Pd", "Pd", "Pd", "Pd", "Pd", "Pd", "Pd", "Pd", "Pd", "Pd", "Pd"], "cell": [[8.290332, -2.763444, 0.0], [2.763444, 8.290332, 0.0], [0.0, 0.0, 20.149965]], "positions": [[8.56476, 2.975949, 16.29639], [3.108449, 2.921573, 16.29639], [2.983496, 5.668816, 16.29639], [0.290629, 0.087552, 16.29639], [8.57286, 0.150028, 16.052648], [9.954582, 4.295194, 18.255777], [4.441888, 4.322598, 18.193083], [7.218542, 1.517556, 18.193083], [1.636847, 1.545944, 18.193083], [1.650056, 4.267791, 18.193083], [0.291042, 0.158407, 0.010565], [8.57286, 0.150028, 0.010565], [8.564347, 2.905094, 0.010565], [3.037594, 2.921986, 0.010565], [3.054351, 5.668403, 0.010565], [1.636847, 1.545944, 1.978013], [1.650056, 4.267791, 1.978013], [9.954582, 4.295194, 1.915319], [4.441888, 4.322598, 1.978013], [7.218542, 1.517556, 1.978013], [3.108449, 2.921573, 3.874706], [2.983496, 5.668816, 3.874706], [5.817517, 2.850996, 3.874706], [8.57286, 0.150028, 4.118448], [8.56476, 2.975949, 3.874706], [8.25255, 2.039318, 13.949689], [2.171818, 3.233783, 13.949689], [9.954582, 4.295194, 14.193431], [6.683571, -0.170282, 13.949689], [0.602839, 1.024183, 13.949689], [1.945682, 5.154667, 12.052995], [4.146263, 3.435722, 12.052995], [6.331666, 1.813182, 12.052995], [8.57286, 0.150028, 11.990302], [8.050611, 4.013763, 12.052995], [6.626639, -0.1281, 10.085548], [0.560657, 0.967251, 10.085548], [8.294732, 2.09625, 10.085548], [2.22875, 3.191601, 10.085548], [9.954582, 4.295194, 10.085548], [8.57286, 0.150028, 8.180794], [2.523723, 1.250319, 8.118101], [1.945682, 5.154667, 8.118101], [4.146263, 3.435722, 8.118101], [6.331666, 1.813182, 8.118101], [2.171818, 3.233783, 6.221407], [9.954582, 4.295194, 5.977665], [6.683571, -0.170282, 6.221407], [0.602839, 1.024183, 6.221407], [8.25255, 2.039318, 6.221407], [3.037872, 0.212505, 16.29639], [8.635337, 5.685017, 16.29639], [5.74694, 0.141928, 16.29639], [5.817517, 2.850996, 16.29639], [5.809416, 5.676916, 16.052648], [4.427694, 1.53175, 18.255777], [7.205332, -1.20429, 18.193083], [4.455098, 7.044445, 18.193083], [7.163735, 4.309388, 18.193083], [4.4135, -1.259097, 18.193083], [5.81793, 2.921851, 0.010565], [5.809416, 5.676916, 0.010565], [3.037459, 0.14165, 0.010565], [8.564482, 5.68543, 0.010565], [5.817795, 0.141515, 0.010565], [7.163735, 4.309388, 1.978013], [4.4135, -1.259097, 1.978013], [4.427694, 1.53175, 1.915319], [7.205332, -1.20429, 1.978013], [4.455098, 7.044445, 1.978013], [8.635337, 5.685017, 3.874706], [5.74694, 0.141928, 3.874706], [0.290629, 0.087552, 3.874706], [5.809416, 5.676916, 4.118448], [3.037872, 0.212505, 3.874706], [2.725662, -0.724126, 13.949689], [7.698706, 5.997227, 13.949689], [4.427694, 1.53175, 14.193431], [3.920127, 5.356606, 13.949689], [6.129727, 3.787627, 13.949689], [4.709126, -0.372221, 12.052995], [6.909707, -2.091166, 12.052995], [3.568222, 7.34007, 12.052995], [5.809416, 5.676916, 11.990302], [2.523723, 1.250319, 12.052995], [3.863195, 5.398788, 10.085548], [6.087545, 3.730695, 10.085548], [2.767844, -0.667194, 10.085548], [7.755638, 5.955045, 10.085548], [4.427694, 1.53175, 10.085548], [5.809416, 5.676916, 8.180794], [8.050611, 4.013763, 8.118101], [4.709126, -0.372221, 8.118101], [6.909707, -2.091166, 8.118101], [3.568222, 7.34007, 8.118101], [7.698706, 5.997227, 6.221407], [4.427694, 1.53175, 5.977665], [3.920127, 5.356606, 6.221407], [6.129727, 3.787627, 6.221407], [2.725662, -0.724126, 6.221407]]}, "relaxed_by_dft_angstrom": {"symbols": ["Pd", "Pd", "Pd", "Pd", "Pd", "Pd", "Pd", "Pd", "Pd", "Pd", "Pd", "Pd", "Pd", "Pd", "Pd", "Pd", "Pd", "Pd", "Pd", "Pd", "Pd", "Pd", "Pd", "Pd", "Pd", "Pd", "Pd", "Pd", "Pd", "Pd", "Pd", "Pd", "Pd", "Pd", "Pd", "Pd", "Pd", "Pd", "Pd", "Pd", "Pd", "Pd", "Pd", "Pd", "Pd", "Pd", "Pd", "Pd", "Pd", "Pd", "Pd", "Pd", "Pd", "Pd", "Pd", "Pd", "Pd", "Pd", "Pd", "Pd", "Pd", "Pd", "Pd", "Pd", "Pd", "Pd", "Pd", "Pd", "Pd", "Pd", "Pd", "Pd", "Pd", "Pd", "Pd", "Pd", "Pd", "Pd", "Pd", "Pd", "Pd", "Pd", "Pd", "Pd", "Pd", "Pd", "Pd", "Pd", "Pd", "Pd", "Pd", "Pd", "Pd", "Pd", "Pd", "Pd", "Pd", "Pd", "Pd", "Pd"], "cell": [[8.290332, -2.763444, 0.0], [2.763444, 8.290332, 0.0], [0.0, 0.0, 20.149965]], "positions": [[8.561936, 2.984952, 16.293233], [3.117452, 2.924397, 16.293233], [2.974493, 5.665992, 16.293233], [0.293453, 0.078549, 16.293233], [8.57286, 0.150028, 16.050389], [9.954582, 4.295194, 18.257148], [4.439693, 4.324836, 18.194437], [7.22078, 1.519752, 18.194437], [1.634609, 1.543749, 18.194437], [1.652252, 4.265553, 18.194437], [0.287101, 0.160391, 0.010565], [8.57286, 0.150028, 0.010565], [8.568288, 2.90311, 0.010565], [3.03561, 2.918045, 0.010565], [3.056334, 5.672344, 0.010565], [1.634609, 1.543749, 1.976659], [1.652252, 4.265553, 1.976659], [9.954582, 4.295194, 1.913948], [4.439693, 4.324836, 1.976659], [7.22078, 1.519752, 1.976659], [3.117452, 2.924397, 3.877863], [2.974493, 5.665992, 3.877863], [5.820341, 2.841993, 3.877863], [8.57286, 0.150028, 4.120707], [8.561936, 2.984952, 3.877863], [8.244889, 2.03381, 13.952845], [2.16631, 3.241444, 13.952845], [9.954582, 4.295194, 14.19569], [6.689079, -0.177943, 13.952845], [0.6105, 1.029691, 13.952845], [1.948781, 5.15514, 12.051642], [4.143164, 3.435249, 12.051642], [6.331193, 1.816281, 12.051642], [8.57286, 0.150028, 11.988931], [8.051084, 4.010664, 12.051642], [6.627417, -0.123757, 10.085548], [0.556313, 0.968029, 10.085548], [8.299075, 2.095472, 10.085548], [2.227972, 3.187257, 10.085548], [9.954582, 4.295194, 10.085548], [8.57286, 0.150028, 8.182165], [2.524196, 1.24722, 8.119454], [1.948781, 5.15514, 8.119454], [4.143164, 3.435249, 8.119454], [6.331193, 1.816281, 8.119454], [2.16631, 3.241444, 6.21825], [9.954582, 4.295194, 5.975406], [6.689079, -0.177943, 6.21825], [0.6105, 1.029691, 6.21825], [8.244889, 2.03381, 6.21825], [3.035048, 0.221508, 16.293233], [8.64434, 5.687841, 16.293233], [5.737937, 0.139104, 16.293233], [5.820341, 2.841993, 16.293233], [5.809416, 5.676916, 16.050389], [4.427694, 1.53175, 18.257148], [7.203137, -1.202052, 18.194437], [4.457336, 7.04664, 18.194437], [7.161497, 4.307193, 18.194437], [4.415696, -1.261335, 18.194437], [5.813989, 2.923835, 0.010565], [5.809416, 5.676916, 0.010565], [3.0414, 0.139666, 0.010565], [8.562498, 5.681489, 0.010565], [5.819778, 0.145456, 0.010565], [7.161497, 4.307193, 1.976659], [4.415696, -1.261335, 1.976659], [4.427694, 1.53175, 1.913948], [7.203137, -1.202052, 1.976659], [4.457336, 7.04664, 1.976659], [8.64434, 5.687841, 3.877863], [5.737937, 0.139104, 3.877863], [0.293453, 0.078549, 3.877863], [5.809416, 5.676916, 4.120707], [3.035048, 0.221508, 3.877863], [2.718001, -0.729634, 13.952845], [7.693198, 6.004888, 13.952845], [4.427694, 1.53175, 14.19569], [3.925635, 5.348945, 13.952845], [6.137388, 3.793135, 13.952845], [4.712225, -0.371748, 12.051642], [6.906608, -2.091639, 12.051642], [3.567749, 7.343169, 12.051642], [5.809416, 5.676916, 11.988931], [2.524196, 1.24722, 12.051642], [3.863973, 5.403131, 10.085548], [6.083201, 3.731473, 10.085548], [2.772187, -0.667972, 10.085548], [7.75486, 5.950701, 10.085548], [4.427694, 1.53175, 10.085548], [5.809416, 5.676916, 8.182165], [8.051084, 4.010664, 8.119454], [4.712225, -0.371748, 8.119454], [6.906608, -2.091639, 8.119454], [3.567749, 7.343169, 8.119454], [7.693198, 6.004888, 6.21825], [4.427694, 1.53175, 5.975406], [3.925635, 5.348945, 6.21825], [6.137388, 3.793135, 6.21825], [2.718001, -0.729634, 6.21825]]}}, {"cell": "Σ5(100) twist boundary with one Mo", "site": "in place of one Pd, 0.4 Å from site 1, with like sites only 2.55 Å apart, 9 neighbours at 2.44–2.62 Å and the next at 3.38", "energy_from_the_grain_eV": -0.024, "k_mesh": [4, 4, 2], "energy_eV": -696549.030691115, "stress_GPa": [[2.1652, -0.0256, 0.4679], [-0.0256, 2.0918, -0.1397], [0.4679, -0.1397, -0.3612]], "total_site_moment_bohr_magnetons": 0.0, "start_made_by": "relaxation in the learned potential PET-OMat", "start_angstrom": {"symbols": ["Pd", "Pd", "Pd", "Pd", "Pd", "Pd", "Pd", "Pd", "Pd", "Pd", "Pd", "Pd", "Pd", "Pd", "Pd", "Pd", "Pd", "Pd", "Pd", "Pd", "Pd", "Pd", "Pd", "Pd", "Pd", "Pd", "Pd", "Pd", "Pd", "Pd", "Pd", "Pd", "Pd", "Pd", "Pd", "Pd", "Pd", "Pd", "Pd", "Pd", "Pd", "Pd", "Pd", "Pd", "Pd", "Pd", "Pd", "Pd", "Pd", "Pd", "Pd", "Mo", "Pd", "Pd", "Pd", "Pd", "Pd", "Pd", "Pd", "Pd", "Pd", "Pd", "Pd", "Pd", "Pd", "Pd", "Pd", "Pd", "Pd", "Pd", "Pd", "Pd", "Pd", "Pd", "Pd", "Pd", "Pd", "Pd", "Pd", "Pd", "Pd", "Pd", "Pd", "Pd", "Pd", "Pd", "Pd", "Pd", "Pd", "Pd", "Pd", "Pd", "Pd", "Pd", "Pd", "Pd", "Pd", "Pd", "Pd", "Pd"], "cell": [[8.290332, -2.763444, 0.0], [2.763444, 8.290332, 0.0], [0.0, 0.0, 20.149965]], "positions": [[8.311484, 3.256431, 16.146213], [2.895483, 3.002799, 16.345963], [2.800601, 5.702986, 16.243341], [-0.139978, 0.166374, 16.238978], [8.442792, 0.210079, 16.096221], [9.724301, 4.358219, 18.236991], [4.230028, 4.410377, 18.200357], [7.013655, 1.596552, 18.128248], [1.41773, 1.594648, 18.189063], [1.419052, 4.370056, 18.170429], [0.083608, 0.223891, 0.016276], [8.370631, 0.23375, 0.002063], [8.363965, 2.960769, 0.017124], [2.834152, 2.986585, 0.003534], [2.853286, 5.745905, 0.00309], [1.440654, 1.612877, 1.973206], [1.462973, 4.356048, 1.989878], [9.772467, 4.344424, 1.926106], [4.247582, 4.386397, 1.971367], [7.032971, 1.587107, 2.001562], [2.930805, 2.988847, 3.851198], [2.832723, 5.706344, 3.921957], [5.599204, 2.909422, 3.873809], [8.461882, 0.206496, 4.087138], [8.357717, 3.07938, 3.94044], [8.51538, 1.935665, 13.94059], [2.402718, 3.173622, 13.897954], [10.141544, 4.224499, 14.091624], [6.886635, -0.232827, 13.968672], [0.894601, 0.972284, 14.027832], [2.164815, 5.085833, 12.023765], [4.382902, 3.389458, 12.053306], [6.544792, 1.750595, 12.074259], [8.776264, 0.062084, 11.991168], [8.244261, 3.950076, 12.058673], [6.829329, -0.196876, 10.100407], [0.764847, 0.892847, 10.090113], [8.491321, 2.020659, 10.090392], [2.433915, 3.12006, 10.085189], [10.159871, 4.239077, 10.097968], [8.744535, 0.075208, 8.184823], [2.710541, 1.176225, 8.143973], [2.143746, 5.099571, 8.147554], [4.356297, 3.385827, 8.125672], [6.522668, 1.756364, 8.110521], [2.350704, 3.180566, 6.279474], [10.071072, 4.270028, 6.023554], [6.827228, -0.234977, 6.187386], [0.830609, 0.979983, 6.171017], [8.464609, 1.959375, 6.238737], [2.771656, 0.343424, 16.212226], [8.357902, 5.78074, 16.551906], [5.551409, 0.061041, 16.204659], [5.548308, 2.915964, 16.290023], [5.781984, 5.744524, 16.08659], [4.233806, 1.579184, 18.230217], [6.968554, -1.132742, 18.203056], [4.21922, 7.137428, 18.136987], [6.962525, 4.376052, 18.207512], [4.184723, -1.168232, 18.195983], [5.609863, 2.977009, 0.006136], [5.587846, 5.755386, 0.020022], [2.825163, 0.213941, 0.008107], [8.354543, 5.752094, 0.03099], [5.614582, 0.231069, 0.020297], [6.973594, 4.356589, 1.965087], [4.205413, -1.175492, 1.982879], [4.230024, 1.578116, 1.934408], [7.005966, -1.125639, 1.963259], [4.260243, 7.11696, 2.000612], [8.450246, 5.751785, 3.831123], [5.586265, 0.174694, 3.918868], [0.062265, 0.155594, 3.874035], [5.697048, 5.725953, 4.085879], [2.819904, 0.314027, 3.939078], [3.000032, -0.821276, 13.945293], [7.99095, 5.912304, 14.137276], [4.579371, 1.497579, 14.143524], [4.105027, 5.284376, 14.001311], [6.395379, 3.728489, 14.017056], [4.944741, -0.468272, 12.073373], [7.134913, -2.160466, 12.079956], [3.800393, 7.276927, 12.074799], [6.034548, 5.60175, 12.036049], [2.73929, 1.17125, 12.035753], [4.075335, 5.347383, 10.091616], [6.288148, 3.673042, 10.097095], [2.986514, -0.746926, 10.100676], [7.959021, 5.882486, 10.092599], [4.644582, 1.469759, 10.094167], [5.986885, 5.609656, 8.179377], [8.228976, 3.944032, 8.14202], [4.913987, -0.433194, 8.141524], [7.11664, -2.146864, 8.121845], [3.7621, 7.284758, 8.110154], [7.880006, 5.941363, 6.263945], [4.543283, 1.508032, 6.023589], [4.062399, 5.293204, 6.192557], [6.354228, 3.743148, 6.170191], [2.939682, -0.804322, 6.234329]]}, "relaxed_by_dft_angstrom": {"symbols": ["Pd", "Pd", "Pd", "Pd", "Pd", "Pd", "Pd", "Pd", "Pd", "Pd", "Pd", "Pd", "Pd", "Pd", "Pd", "Pd", "Pd", "Pd", "Pd", "Pd", "Pd", "Pd", "Pd", "Pd", "Pd", "Pd", "Pd", "Pd", "Pd", "Pd", "Pd", "Pd", "Pd", "Pd", "Pd", "Pd", "Pd", "Pd", "Pd", "Pd", "Pd", "Pd", "Pd", "Pd", "Pd", "Pd", "Pd", "Pd", "Pd", "Pd", "Pd", "Mo", "Pd", "Pd", "Pd", "Pd", "Pd", "Pd", "Pd", "Pd", "Pd", "Pd", "Pd", "Pd", "Pd", "Pd", "Pd", "Pd", "Pd", "Pd", "Pd", "Pd", "Pd", "Pd", "Pd", "Pd", "Pd", "Pd", "Pd", "Pd", "Pd", "Pd", "Pd", "Pd", "Pd", "Pd", "Pd", "Pd", "Pd", "Pd", "Pd", "Pd", "Pd", "Pd", "Pd", "Pd", "Pd", "Pd", "Pd", "Pd"], "cell": [[8.290332, -2.763444, 0.0], [2.763444, 8.290332, 0.0], [0.0, 0.0, 20.149965]], "positions": [[8.322004, 3.221732, 16.157098], [2.898009, 2.997059, 16.350262], [2.812809, 5.697882, 16.248147], [-0.116993, 0.175275, 16.246637], [8.462232, 0.214258, 16.093915], [9.731583, 4.360705, 18.226667], [4.239193, 4.40426, 18.203525], [7.017963, 1.593737, 18.131963], [1.422723, 1.598618, 18.195933], [1.427348, 4.369715, 18.178523], [0.087661, 0.222357, 0.014391], [8.370049, 0.232043, 0.00412], [8.3684, 2.963726, 0.015125], [2.839188, 2.98731, 0.006537], [2.860165, 5.744604, 0.00546], [1.442801, 1.610209, 1.973616], [1.464324, 4.357285, 1.990439], [9.7794, 4.345631, 1.92481], [4.256267, 4.385169, 1.971383], [7.034076, 1.583867, 2.00463], [2.937335, 2.984294, 3.846563], [2.839201, 5.703935, 3.922662], [5.600358, 2.912586, 3.874492], [8.475278, 0.19875, 4.090036], [8.361953, 3.072838, 3.936435], [8.510839, 1.946305, 13.934475], [2.388093, 3.172089, 13.89868], [10.125195, 4.231426, 14.099352], [6.874915, -0.227473, 13.972016], [0.882115, 0.965543, 14.018724], [2.153163, 5.092076, 12.0241], [4.377353, 3.396922, 12.057723], [6.534739, 1.751612, 12.078764], [8.768978, 0.066112, 11.991586], [8.23764, 3.956188, 12.05494], [6.824849, -0.197887, 10.099149], [0.767242, 0.89381, 10.091699], [8.480584, 2.020103, 10.090049], [2.430521, 3.127475, 10.087337], [10.154372, 4.239554, 10.095395], [8.743962, 0.075814, 8.184965], [2.708786, 1.1806, 8.145703], [2.136906, 5.101429, 8.14491], [4.354337, 3.390723, 8.124908], [6.51835, 1.755054, 8.10883], [2.346413, 3.180015, 6.277729], [10.057196, 4.273688, 6.023198], [6.822195, -0.234788, 6.189954], [0.826853, 0.97732, 6.17627], [8.464489, 1.960592, 6.237676], [2.760693, 0.339763, 16.214749], [8.358708, 5.771757, 16.535946], [5.55999, 0.079829, 16.212722], [5.549306, 2.914089, 16.293374], [5.778392, 5.738365, 16.084868], [4.233167, 1.575672, 18.232603], [6.970933, -1.136165, 18.186878], [4.22343, 7.132127, 18.138603], [6.97573, 4.377404, 18.195885], [4.188854, -1.172554, 18.180778], [5.619015, 2.972845, 0.005505], [5.596105, 5.752547, 0.01629], [2.825947, 0.209167, 0.0095], [8.361197, 5.755075, 0.027905], [5.61591, 0.224982, 0.014591], [6.981256, 4.355942, 1.963341], [4.208655, -1.176778, 1.98358], [4.234678, 1.574268, 1.933096], [7.008916, -1.125769, 1.963622], [4.26442, 7.111564, 2.006039], [8.457102, 5.744989, 3.832319], [5.592427, 0.172143, 3.920516], [0.064026, 0.158651, 3.876644], [5.711907, 5.718805, 4.089003], [2.825373, 0.309185, 3.937266], [3.006865, -0.819496, 13.946764], [7.988348, 5.909689, 14.125542], [4.565233, 1.502505, 14.145093], [4.088636, 5.293118, 13.998824], [6.383853, 3.735884, 14.017391], [4.939715, -0.466748, 12.071205], [7.133283, -2.157381, 12.078545], [3.795291, 7.275633, 12.077087], [6.031258, 5.6051, 12.033085], [2.736204, 1.173466, 12.03752], [4.068193, 5.349256, 10.091802], [6.285286, 3.676449, 10.09698], [2.982034, -0.7462, 10.100478], [7.957002, 5.887423, 10.094398], [4.640968, 1.475261, 10.095548], [5.984443, 5.613066, 8.180443], [8.223933, 3.94619, 8.142136], [4.910154, -0.430507, 8.14276], [7.116332, -2.145446, 8.122777], [3.75914, 7.283209, 8.108843], [7.874802, 5.941653, 6.266363], [4.53282, 1.508882, 6.024696], [4.057432, 5.298075, 6.19376], [6.349999, 3.741942, 6.174417], [2.943678, -0.801393, 6.235611]]}}, {"cell": "Σ5(100) twist boundary with one Mo", "site": "in place of one Pd, 0.0 Å from site 3, with like sites only 2.72 Å apart, 12 neighbours at 2.66–2.82 Å and the next at 3.89", "energy_from_the_grain_eV": 0.0, "k_mesh": [4, 4, 2], "energy_eV": -696549.0061683526, "stress_GPa": [[2.2136, -0.0144, -0.0354], [-0.0144, 2.1904, -0.0324], [-0.0354, -0.0324, -0.2141]], "total_site_moment_bohr_magnetons": 0.0, "start_made_by": "relaxation in the learned potential PET-OMat", "start_angstrom": {"symbols": ["Pd", "Pd", "Pd", "Pd", "Pd", "Pd", "Pd", "Pd", "Pd", "Pd", "Pd", "Pd", "Pd", "Pd", "Pd", "Pd", "Pd", "Pd", "Pd", "Pd", "Pd", "Pd", "Pd", "Pd", "Pd", "Pd", "Pd", "Pd", "Pd", "Pd", "Pd", "Pd", "Pd", "Pd", "Pd", "Pd", "Pd", "Pd", "Pd", "Pd", "Pd", "Pd", "Pd", "Pd", "Pd", "Pd", "Pd", "Pd", "Pd", "Pd", "Pd", "Pd", "Pd", "Pd", "Pd", "Pd", "Pd", "Pd", "Pd", "Pd", "Pd", "Pd", "Pd", "Pd", "Pd", "Pd", "Pd", "Pd", "Pd", "Pd", "Pd", "Pd", "Pd", "Pd", "Pd", "Pd", "Pd", "Pd", "Pd", "Pd", "Mo", "Pd", "Pd", "Pd", "Pd", "Pd", "Pd", "Pd", "Pd", "Pd", "Pd", "Pd", "Pd", "Pd", "Pd", "Pd", "Pd", "Pd", "Pd", "Pd"], "cell": [[8.290332, -2.763444, 0.0], [2.763444, 8.290332, 0.0], [0.0, 0.0, 20.149965]], "positions": [[8.563453, 2.993864, 16.288785], [3.124312, 2.925749, 16.291158], [2.978765, 5.670754, 16.294727], [0.299238, 0.083898, 16.29155], [8.581316, 0.156586, 16.050776], [9.957419, 4.305565, 18.254101], [4.446002, 4.330217, 18.193901], [7.227206, 1.531198, 18.197523], [1.641887, 1.551787, 18.195716], [1.657391, 4.276605, 18.1993], [0.292138, 0.167568, 0.012353], [8.578975, 0.158355, 0.015166], [8.574143, 2.914001, 0.0141], [3.041079, 2.925755, 0.014683], [3.062001, 5.681337, 0.012222], [1.639027, 1.549539, 1.982019], [1.657551, 4.273049, 1.980618], [9.95918, 4.303564, 1.920104], [4.444914, 4.33213, 1.979822], [7.226455, 1.528278, 1.981445], [3.123009, 2.930695, 3.881753], [2.978047, 5.672174, 3.881452], [5.825205, 2.850775, 3.883762], [8.576847, 0.15383, 4.125917], [8.56506, 2.992039, 3.885421], [8.237475, 2.023663, 13.954311], [2.173031, 3.241675, 13.951502], [9.951957, 4.3038, 14.193323], [6.651828, -0.185585, 13.927187], [0.605291, 1.040261, 13.94976], [1.944242, 5.157231, 12.057827], [4.141286, 3.451255, 12.052099], [6.27823, 1.764466, 12.066115], [8.583711, 0.147752, 11.994745], [8.042124, 3.994381, 12.054915], [6.590334, -0.129188, 10.134332], [0.558466, 0.970084, 10.099802], [8.287088, 2.085482, 10.098908], [2.233401, 3.18738, 10.093732], [9.942223, 4.297496, 10.096704], [8.568407, 0.147096, 8.200071], [2.526254, 1.249978, 8.130099], [1.943016, 5.156776, 8.126912], [4.143601, 3.437519, 8.132983], [6.32731, 1.809141, 8.131351], [2.173528, 3.246004, 6.222375], [9.942823, 4.297868, 5.983363], [6.685462, -0.182308, 6.223917], [0.606053, 1.036773, 6.231821], [8.241482, 2.024533, 6.222394], [3.041416, 0.229273, 16.292713], [8.649002, 5.704394, 16.280705], [5.752089, 0.155756, 16.29735], [5.816796, 2.845682, 16.290732], [5.818341, 5.68108, 16.043128], [4.433574, 1.538143, 18.263852], [7.210953, -1.193029, 18.196516], [4.463441, 7.052233, 18.193233], [7.168335, 4.318291, 18.191496], [4.423129, -1.253492, 18.192106], [5.820318, 2.932908, 0.013881], [5.815521, 5.684318, 0.011896], [3.046006, 0.145444, 0.013436], [8.568301, 5.690263, 0.013269], [5.826656, 0.152855, 0.014493], [7.167045, 4.31532, 1.981541], [4.420489, -1.254461, 1.98074], [4.432504, 1.539027, 1.917622], [7.20862, -1.196154, 1.981812], [4.461004, 7.053704, 1.980334], [8.648056, 5.697137, 3.88567], [5.744194, 0.147732, 3.88037], [0.29884, 0.083194, 3.888938], [5.80965, 5.683729, 4.126466], [3.040931, 0.226751, 3.882329], [2.744602, -0.723763, 13.932544], [7.684342, 6.013322, 13.918033], [4.431594, 1.482957, 14.147704], [3.925797, 5.350531, 13.952235], [6.130217, 3.78071, 13.947277], [4.702254, -0.384663, 12.067913], [6.878083, -2.066423, 12.050368], [3.560268, 7.347777, 12.057895], [5.827732, 5.701184, 11.995359], [2.572564, 1.218493, 12.065269], [3.863904, 5.413428, 10.094196], [6.078482, 3.730143, 10.097388], [2.798651, -0.66136, 10.123702], [7.741704, 5.985409, 10.128303], [4.42805, 1.50202, 10.116803], [5.805638, 5.683267, 8.192257], [8.041684, 4.011537, 8.137157], [4.707864, -0.373031, 8.12249], [6.895103, -2.087331, 8.136965], [3.563035, 7.350757, 8.136533], [7.685365, 6.001811, 6.224933], [4.429402, 1.535393, 5.980676], [3.920511, 5.362753, 6.225028], [6.131318, 3.793372, 6.230694], [2.711844, -0.721581, 6.223897]]}, "relaxed_by_dft_angstrom": {"symbols": ["Pd", "Pd", "Pd", "Pd", "Pd", "Pd", "Pd", "Pd", "Pd", "Pd", "Pd", "Pd", "Pd", "Pd", "Pd", "Pd", "Pd", "Pd", "Pd", "Pd", "Pd", "Pd", "Pd", "Pd", "Pd", "Pd", "Pd", "Pd", "Pd", "Pd", "Pd", "Pd", "Pd", "Pd", "Pd", "Pd", "Pd", "Pd", "Pd", "Pd", "Pd", "Pd", "Pd", "Pd", "Pd", "Pd", "Pd", "Pd", "Pd", "Pd", "Pd", "Pd", "Pd", "Pd", "Pd", "Pd", "Pd", "Pd", "Pd", "Pd", "Pd", "Pd", "Pd", "Pd", "Pd", "Pd", "Pd", "Pd", "Pd", "Pd", "Pd", "Pd", "Pd", "Pd", "Pd", "Pd", "Pd", "Pd", "Pd", "Pd", "Mo", "Pd", "Pd", "Pd", "Pd", "Pd", "Pd", "Pd", "Pd", "Pd", "Pd", "Pd", "Pd", "Pd", "Pd", "Pd", "Pd", "Pd", "Pd", "Pd"], "cell": [[8.290332, -2.763444, 0.0], [2.763444, 8.290332, 0.0], [0.0, 0.0, 20.149965]], "positions": [[8.560831, 2.994231, 16.288019], [3.119715, 2.919852, 16.296157], [2.977372, 5.670704, 16.29691], [0.303636, 0.088884, 16.291324], [8.583575, 0.15711, 16.050502], [9.956265, 4.306459, 18.252138], [4.445422, 4.33097, 18.193348], [7.22641, 1.532992, 18.19912], [1.644855, 1.550504, 18.195891], [1.654703, 4.277252, 18.199808], [0.29256, 0.166922, 0.01277], [8.580184, 0.16053, 0.016264], [8.573691, 2.915803, 0.01467], [3.04124, 2.926571, 0.016031], [3.060135, 5.680198, 0.012421], [1.638545, 1.550192, 1.981648], [1.658159, 4.273733, 1.9811], [9.958597, 4.303885, 1.920652], [4.446722, 4.333312, 1.980474], [7.227003, 1.529684, 1.98191], [3.123061, 2.930675, 3.880655], [2.977965, 5.673338, 3.881473], [5.826809, 2.852528, 3.882615], [8.579614, 0.151891, 4.122449], [8.565148, 2.991158, 3.8857], [8.240196, 2.023518, 13.952607], [2.177564, 3.242942, 13.952244], [9.952812, 4.30573, 14.195074], [6.63361, -0.181894, 13.925411], [0.594324, 1.0441, 13.942691], [1.94293, 5.157814, 12.059625], [4.142979, 3.456934, 12.051811], [6.275718, 1.758438, 12.067005], [8.584797, 0.148366, 11.997519], [8.038424, 3.990406, 12.052919], [6.590248, -0.13378, 10.131398], [0.559093, 0.971449, 10.103007], [8.287288, 2.081579, 10.099799], [2.234723, 3.185583, 10.094189], [9.941556, 4.298159, 10.096176], [8.570819, 0.144477, 8.195729], [2.529497, 1.250027, 8.128693], [1.943135, 5.156819, 8.126933], [4.147403, 3.43735, 8.132967], [6.328873, 1.802677, 8.130271], [2.178002, 3.243202, 6.222526], [9.94248, 4.296666, 5.983938], [6.688572, -0.186691, 6.220493], [0.609421, 1.032936, 6.22797], [8.245054, 2.022512, 6.223045], [3.051421, 0.218984, 16.298662], [8.650008, 5.705341, 16.281349], [5.76045, 0.158283, 16.304986], [5.815674, 2.851572, 16.293161], [5.81718, 5.684393, 16.047372], [4.434986, 1.542376, 18.267343], [7.216533, -1.192032, 18.19911], [4.46115, 7.05158, 18.194903], [7.168825, 4.320627, 18.192793], [4.425172, -1.251354, 18.193215], [5.820607, 2.934089, 0.01589], [5.81539, 5.6855, 0.010733], [3.045754, 0.146441, 0.014071], [8.568999, 5.691492, 0.012489], [5.826563, 0.153182, 0.016067], [7.16751, 4.317768, 1.981475], [4.42019, -1.253467, 1.981019], [4.431563, 1.539517, 1.918604], [7.20868, -1.19533, 1.980237], [4.460725, 7.053759, 1.979621], [8.646927, 5.699404, 3.884886], [5.746758, 0.149834, 3.879376], [0.296397, 0.083879, 3.886576], [5.809545, 5.683334, 4.12631], [3.040386, 0.226438, 3.88146], [2.745017, -0.716308, 13.931542], [7.67957, 6.003569, 13.91966], [4.425221, 1.487219, 14.150086], [3.925353, 5.357747, 13.9535], [6.125457, 3.778185, 13.943323], [4.702454, -0.395089, 12.064464], [6.873761, -2.068485, 12.05086], [3.556069, 7.350535, 12.06074], [5.822556, 5.70063, 11.992546], [2.577126, 1.22199, 12.066866], [3.861552, 5.413728, 10.094942], [6.079635, 3.727065, 10.097993], [2.793423, -0.658195, 10.12234], [7.739805, 5.988933, 10.127707], [4.429996, 1.499657, 10.114517], [5.804979, 5.685364, 8.192351], [8.038917, 4.010718, 8.139502], [4.706319, -0.37439, 8.114269], [6.896358, -2.08682, 8.136745], [3.563448, 7.35137, 8.134282], [7.688163, 5.994568, 6.225299], [4.432461, 1.534961, 5.979064], [3.920657, 5.362236, 6.224292], [6.130671, 3.79083, 6.230694], [2.716362, -0.724672, 6.22179]]}}, {"cell": "Σ5(100) twist boundary with one Mo", "site": "in place of one Pd, 0.0 Å from site 4, 12 neighbours at 2.68–2.74 Å and the next at 3.86", "energy_from_the_grain_eV": 0.11, "k_mesh": [4, 4, 2], "energy_eV": -696548.8970931463, "stress_GPa": [[2.1791, 0.0, -0.0], [0.0, 2.1791, -0.0], [-0.0, -0.0, -0.2296]], "total_site_moment_bohr_magnetons": 0.0, "start_made_by": "relaxation in the learned potential PET-OMat", "start_angstrom": {"symbols": ["Pd", "Pd", "Pd", "Pd", "Pd", "Pd", "Pd", "Pd", "Pd", "Pd", "Pd", "Pd", "Pd", "Pd", "Pd", "Pd", "Pd", "Pd", "Pd", "Pd", "Pd", "Pd", "Pd", "Pd", "Pd", "Pd", "Pd", "Pd", "Pd", "Pd", "Pd", "Pd", "Pd", "Pd", "Pd", "Pd", "Pd", "Pd", "Pd", "Pd", "Pd", "Pd", "Pd", "Pd", "Pd", "Pd", "Pd", "Pd", "Pd", "Pd", "Pd", "Pd", "Pd", "Pd", "Pd", "Mo", "Pd", "Pd", "Pd", "Pd", "Pd", "Pd", "Pd", "Pd", "Pd", "Pd", "Pd", "Pd", "Pd", "Pd", "Pd", "Pd", "Pd", "Pd", "Pd", "Pd", "Pd", "Pd", "Pd", "Pd", "Pd", "Pd", "Pd", "Pd", "Pd", "Pd", "Pd", "Pd", "Pd", "Pd", "Pd", "Pd", "Pd", "Pd", "Pd", "Pd", "Pd", "Pd", "Pd", "Pd"], "cell": [[8.290332, -2.763444, 0.0], [2.763444, 8.290332, 0.0], [0.0, 0.0, 20.149965]], "positions": [[8.566834, 2.98542, 16.306526], [3.121548, 2.933026, 16.331342], [2.978211, 5.673641, 16.306526], [0.289989, 0.085018, 16.306526], [8.573578, 0.153497, 16.064333], [9.9553, 4.298663, 18.267719], [4.447264, 4.279178, 18.203112], [7.17237, 1.516367, 18.203112], [1.684453, 1.554071, 18.203112], [1.638095, 4.278919, 18.204517], [0.298311, 0.158868, 0.014906], [8.573578, 0.153497, 0.009423], [8.558512, 2.91157, 0.014906], [3.067401, 2.897479, -0.027112], [3.052059, 5.66532, 0.014906], [1.644158, 1.542598, 1.972491], [1.64739, 4.2635, 1.971283], [9.9553, 4.298663, 1.918345], [4.435791, 4.319473, 1.972491], [7.212665, 1.52784, 1.972491], [3.112563, 2.924925, 3.881912], [2.96331, 5.658302, 3.881641], [5.818118, 2.851068, 3.881912], [8.573578, 0.153497, 4.117815], [8.551495, 3.00032, 3.881641], [8.249506, 2.034716, 13.962205], [2.177216, 3.234287, 13.960037], [9.9553, 4.298663, 14.204537], [6.679607, -0.163848, 13.960037], [0.607317, 1.035722, 13.962205], [1.949306, 5.156265, 12.062586], [4.143934, 3.438197, 12.058104], [6.331389, 1.819697, 12.058104], [8.573578, 0.153497, 11.993342], [8.049457, 4.014324, 12.062586], [6.627851, -0.120308, 10.090645], [0.556505, 0.970664, 10.092212], [8.300317, 2.099774, 10.092212], [2.228972, 3.190746, 10.090645], [9.9553, 4.298663, 10.096439], [8.573578, 0.153497, 8.18726], [2.524454, 1.250051, 8.123912], [1.949596, 5.159346, 8.124867], [4.143244, 3.439177, 8.123912], [6.332369, 1.820387, 8.123912], [2.165784, 3.245312, 6.22242], [9.9553, 4.298663, 5.981994], [6.691039, -0.174874, 6.22242], [0.610132, 1.032995, 6.219968], [8.246691, 2.037443, 6.219968], [3.030605, 0.228355, 16.331342], [8.642056, 5.687129, 16.306526], [5.735275, 0.137412, 16.331342], [5.826218, 2.842083, 16.331342], [5.810134, 5.680385, 16.064333], [4.428412, 1.535219, 18.213429], [7.218728, -1.208481, 18.204517], [4.448156, 7.035234, 18.204517], [7.172111, 4.325536, 18.204517], [4.409559, -1.20874, 18.203112], [5.790672, 2.89623, -0.027112], [5.810134, 5.680385, 0.009423], [3.066151, 0.174208, -0.027112], [8.568207, 5.69545, 0.014906], [5.789421, 0.172959, -0.027112], [7.156693, 4.31624, 1.971283], [4.421032, -1.249035, 1.972491], [4.428412, 1.535219, 1.924013], [7.209433, -1.193062, 1.971283], [4.463575, 7.04453, 1.971283], [8.656957, 5.702468, 3.881641], [5.74426, 0.145513, 3.881912], [0.305328, 0.070118, 3.881641], [5.810134, 5.680385, 4.117815], [3.038705, 0.219371, 3.881912], [2.729344, -0.715976, 13.960037], [7.691353, 6.004456, 13.962205], [4.428412, 1.535219, 14.228783], [3.928914, 5.356314, 13.962205], [6.127479, 3.786414, 13.960037], [4.712889, -0.367759, 12.058104], [6.907517, -2.085827, 12.062586], [3.57081, 7.346446, 12.062586], [5.810134, 5.680385, 11.993342], [2.525434, 1.250741, 12.058104], [3.863857, 5.407125, 10.092212], [6.083938, 3.734658, 10.090645], [2.772884, -0.66422, 10.090645], [7.75641, 5.953644, 10.092212], [4.428412, 1.535219, 10.089886], [5.810134, 5.680385, 8.18726], [8.052538, 4.014034, 8.124867], [4.713579, -0.368739, 8.123912], [6.907227, -2.088907, 8.124867], [3.567729, 7.346736, 8.124867], [7.694079, 6.007271, 6.219968], [4.428412, 1.535219, 5.979397], [3.926188, 5.353499, 6.219968], [6.138505, 3.797847, 6.22242], [2.718318, -0.727409, 6.22242]]}, "relaxed_by_dft_angstrom": {"symbols": ["Pd", "Pd", "Pd", "Pd", "Pd", "Pd", "Pd", "Pd", "Pd", "Pd", "Pd", "Pd", "Pd", "Pd", "Pd", "Pd", "Pd", "Pd", "Pd", "Pd", "Pd", "Pd", "Pd", "Pd", "Pd", "Pd", "Pd", "Pd", "Pd", "Pd", "Pd", "Pd", "Pd", "Pd", "Pd", "Pd", "Pd", "Pd", "Pd", "Pd", "Pd", "Pd", "Pd", "Pd", "Pd", "Pd", "Pd", "Pd", "Pd", "Pd", "Pd", "Pd", "Pd", "Pd", "Pd", "Mo", "Pd", "Pd", "Pd", "Pd", "Pd", "Pd", "Pd", "Pd", "Pd", "Pd", "Pd", "Pd", "Pd", "Pd", "Pd", "Pd", "Pd", "Pd", "Pd", "Pd", "Pd", "Pd", "Pd", "Pd", "Pd", "Pd", "Pd", "Pd", "Pd", "Pd", "Pd", "Pd", "Pd", "Pd", "Pd", "Pd", "Pd", "Pd", "Pd", "Pd", "Pd", "Pd", "Pd", "Pd"], "cell": [[8.290332, -2.763444, 0.0], [2.763444, 8.290332, 0.0], [0.0, 0.0, 20.149965]], "positions": [[8.566834, 2.98542, 16.306526], [3.121548, 2.933026, 16.331342], [2.978211, 5.673641, 16.306526], [0.289989, 0.085018, 16.306526], [8.573578, 0.153497, 16.064333], [9.9553, 4.298663, 18.267719], [4.447264, 4.279178, 18.203112], [7.17237, 1.516367, 18.203112], [1.684453, 1.554071, 18.203112], [1.638095, 4.278919, 18.204517], [0.298311, 0.158868, 0.014906], [8.573578, 0.153497, 0.009423], [8.558512, 2.911571, 0.014906], [3.067401, 2.897479, -0.027112], [3.05206, 5.66532, 0.014906], [1.644158, 1.542598, 1.972491], [1.64739, 4.2635, 1.971283], [9.9553, 4.298663, 1.918345], [4.435791, 4.319473, 1.972491], [7.212665, 1.52784, 1.972491], [3.112563, 2.924925, 3.881912], [2.96331, 5.658302, 3.881641], [5.818118, 2.851068, 3.881912], [8.573578, 0.153497, 4.117815], [8.551495, 3.00032, 3.881641], [8.249506, 2.034716, 13.962205], [2.177216, 3.234287, 13.960037], [9.9553, 4.298663, 14.204537], [6.679607, -0.163848, 13.960037], [0.607317, 1.035722, 13.962205], [1.949306, 5.156265, 12.062586], [4.143934, 3.438197, 12.058104], [6.331389, 1.819697, 12.058104], [8.573578, 0.153497, 11.993342], [8.049457, 4.014324, 12.062586], [6.627851, -0.120308, 10.090645], [0.556505, 0.970664, 10.092212], [8.300318, 2.099774, 10.092212], [2.228972, 3.190746, 10.090645], [9.9553, 4.298663, 10.096439], [8.573578, 0.153497, 8.18726], [2.524454, 1.250051, 8.123912], [1.949596, 5.159346, 8.124867], [4.143244, 3.439177, 8.123912], [6.332369, 1.820387, 8.123912], [2.165784, 3.245312, 6.22242], [9.9553, 4.298663, 5.981994], [6.691039, -0.174874, 6.22242], [0.610132, 1.032995, 6.219968], [8.246691, 2.037443, 6.219968], [3.030605, 0.228355, 16.331342], [8.642056, 5.687129, 16.306526], [5.735275, 0.137412, 16.331342], [5.826218, 2.842083, 16.331342], [5.810134, 5.680385, 16.064333], [4.428412, 1.535219, 18.213429], [7.218728, -1.208481, 18.204517], [4.448156, 7.035234, 18.204517], [7.172111, 4.325536, 18.204517], [4.409559, -1.20874, 18.203112], [5.790672, 2.89623, -0.027112], [5.810134, 5.680385, 0.009423], [3.066151, 0.174209, -0.027112], [8.568207, 5.69545, 0.014906], [5.789422, 0.172959, -0.027112], [7.156693, 4.31624, 1.971283], [4.421032, -1.249035, 1.972491], [4.428412, 1.535219, 1.924013], [7.209433, -1.193062, 1.971283], [4.463575, 7.04453, 1.971283], [8.656957, 5.702468, 3.881641], [5.74426, 0.145513, 3.881912], [0.305328, 0.070118, 3.881641], [5.810134, 5.680385, 4.117815], [3.038705, 0.219371, 3.881912], [2.729344, -0.715976, 13.960037], [7.691353, 6.004456, 13.962205], [4.428412, 1.535219, 14.228783], [3.928914, 5.356314, 13.962205], [6.127479, 3.786414, 13.960037], [4.712889, -0.367759, 12.058104], [6.907517, -2.085827, 12.062586], [3.57081, 7.346446, 12.062586], [5.810134, 5.680385, 11.993342], [2.525434, 1.250741, 12.058104], [3.863857, 5.407125, 10.092212], [6.083939, 3.734658, 10.090645], [2.772885, -0.66422, 10.090645], [7.75641, 5.953645, 10.092212], [4.428412, 1.535219, 10.089886], [5.810134, 5.680385, 8.18726], [8.052538, 4.014034, 8.124867], [4.713579, -0.368739, 8.123912], [6.907227, -2.088907, 8.124867], [3.567729, 7.346736, 8.124867], [7.694079, 6.007271, 6.219968], [4.428412, 1.535219, 5.979397], [3.926188, 5.353499, 6.219968], [6.138505, 3.797847, 6.22242], [2.718318, -0.727409, 6.22242]]}}, {"cell": "Σ5(100) twist boundary with one Mo", "site": "interstitial, with like sites only 2.68 Å apart, 9 neighbours at 2.40–2.56 Å and the next at 3.46", "energy_from_the_grain_eV": 0.49, "k_mesh": [4, 4, 2], "energy_eV": -703534.1759743087, "stress_GPa": [[-0.1782, 0.036, 0.5079], [0.036, -0.1267, -0.2191], [0.5079, -0.2191, -2.0096]], "total_site_moment_bohr_magnetons": 0.0, "start_made_by": "relaxation in the learned potential PET-OMat", "start_angstrom": {"symbols": ["Pd", "Pd", "Pd", "Pd", "Pd", "Pd", "Pd", "Pd", "Pd", "Pd", "Pd", "Pd", "Pd", "Pd", "Pd", "Pd", "Pd", "Pd", "Pd", "Pd", "Pd", "Pd", "Pd", "Pd", "Pd", "Pd", "Pd", "Pd", "Pd", "Pd", "Pd", "Pd", "Pd", "Pd", "Pd", "Pd", "Pd", "Pd", "Pd", "Pd", "Pd", "Pd", "Pd", "Pd", "Pd", "Pd", "Pd", "Pd", "Pd", "Pd", "Pd", "Pd", "Pd", "Pd", "Pd", "Pd", "Pd", "Pd", "Pd", "Pd", "Pd", "Pd", "Pd", "Pd", "Pd", "Pd", "Pd", "Pd", "Pd", "Pd", "Pd", "Pd", "Pd", "Pd", "Pd", "Pd", "Pd", "Pd", "Pd", "Pd", "Pd", "Pd", "Pd", "Pd", "Pd", "Pd", "Pd", "Pd", "Pd", "Pd", "Pd", "Pd", "Pd", "Pd", "Pd", "Pd", "Pd", "Pd", "Pd", "Pd", "Mo"], "cell": [[8.290332, -2.763444, 0.0], [2.763444, 8.290332, 0.0], [0.0, 0.0, 20.149965]], "positions": [[8.249191, 3.147682, 16.275199], [2.831957, 3.016761, 16.344335], [2.723401, 5.748378, 16.235471], [0.002946, 0.242437, 16.328511], [8.446204, 0.269216, 16.178583], [9.712463, 4.391063, 18.264005], [4.163349, 4.438828, 18.237449], [6.960192, 1.631403, 18.212701], [1.407908, 1.621321, 18.250315], [1.406074, 4.402499, 18.233326], [0.049719, 0.248211, 0.04134], [8.332304, 0.260547, 0.028408], [8.319274, 3.008018, 0.027446], [2.792461, 3.016999, 0.038858], [2.801113, 5.787519, 0.0445], [1.410235, 1.622036, 1.970934], [1.399998, 4.387524, 1.988991], [9.724047, 4.374613, 1.940483], [4.19572, 4.421669, 1.971721], [6.984522, 1.620518, 2.001182], [2.874675, 3.017129, 3.82213], [2.789267, 5.720784, 3.923092], [5.535066, 2.937199, 3.868608], [8.42488, 0.226915, 4.051314], [8.300482, 3.117088, 3.947039], [9.065775, 2.151682, 14.005377], [2.55625, 3.113552, 13.829606], [10.216416, 4.529043, 14.117822], [6.966796, -0.752344, 14.175283], [1.109582, 0.93645, 14.058686], [2.243577, 5.061203, 11.866493], [4.410563, 3.347502, 11.945306], [6.622937, 1.681809, 12.207076], [8.788668, 0.05978, 12.080342], [8.265008, 3.880099, 12.023128], [6.871869, -0.197681, 10.087865], [0.778279, 0.900838, 10.04013], [8.513235, 1.973386, 10.080174], [2.449371, 3.075254, 10.031068], [10.176875, 4.218893, 10.0204], [8.764313, 0.059962, 8.140815], [2.736821, 1.159106, 8.105514], [2.170835, 5.067488, 8.112249], [4.405593, 3.350158, 8.095685], [6.565741, 1.726204, 8.073695], [2.39535, 3.15466, 6.262314], [10.091193, 4.259529, 6.023692], [6.846437, -0.260839, 6.148502], [0.869673, 0.968852, 6.136559], [8.509834, 1.929486, 6.201286], [2.759071, 0.313664, 16.240258], [8.369621, 5.799948, 16.332928], [5.510013, 0.177842, 16.321187], [5.460973, 2.992941, 16.340922], [5.588723, 5.758851, 16.130996], [4.163418, 1.609448, 18.285857], [6.951607, -1.109803, 18.257135], [4.185936, 7.144566, 18.189628], [6.907041, 4.417387, 18.249809], [4.135574, -1.15093, 18.226165], [5.561575, 3.010956, 0.026796], [5.544439, 5.777249, 0.043142], [2.795673, 0.220255, 0.04252], [8.316806, 5.777382, 0.036149], [5.574452, 0.244885, 0.026835], [6.928248, 4.383333, 1.968309], [4.166834, -1.148293, 1.989494], [4.202699, 1.602972, 1.931916], [6.968264, -1.099551, 1.96115], [4.220466, 7.142502, 2.023376], [8.404224, 5.78569, 3.819245], [5.559053, 0.197677, 3.907998], [0.008263, 0.179125, 3.873248], [5.66367, 5.746591, 4.063018], [2.782135, 0.351005, 3.94911], [2.987604, -0.931388, 13.93205], [7.838378, 5.793726, 13.848414], [4.461694, 1.349707, 14.129749], [3.956083, 5.364519, 13.943187], [6.160704, 3.858944, 13.957235], [4.98064, -0.480918, 12.047565], [7.156912, -2.17561, 11.955344], [3.808981, 7.291144, 11.988181], [5.991885, 5.599684, 11.898041], [2.756929, 1.132865, 11.953709], [4.116861, 5.32648, 9.990508], [6.3352, 3.617049, 10.06393], [3.005745, -0.745651, 10.02248], [7.97315, 5.865643, 10.04834], [4.700173, 1.42908, 10.069173], [6.024476, 5.585387, 8.13619], [8.252225, 3.907365, 8.114619], [4.951728, -0.44435, 8.111701], [7.141045, -2.155332, 8.092094], [3.785781, 7.272352, 8.056146], [7.913953, 5.918131, 6.256758], [4.574527, 1.494969, 6.018013], [4.087032, 5.26591, 6.164428], [6.400666, 3.721273, 6.136488], [2.980938, -0.826865, 6.207094], [6.851327, 1.632156, 14.76103]]}, "relaxed_by_dft_angstrom": {"symbols": ["Pd", "Pd", "Pd", "Pd", "Pd", "Pd", "Pd", "Pd", "Pd", "Pd", "Pd", "Pd", "Pd", "Pd", "Pd", "Pd", "Pd", "Pd", "Pd", "Pd", "Pd", "Pd", "Pd", "Pd", "Pd", "Pd", "Pd", "Pd", "Pd", "Pd", "Pd", "Pd", "Pd", "Pd", "Pd", "Pd", "Pd", "Pd", "Pd", "Pd", "Pd", "Pd", "Pd", "Pd", "Pd", "Pd", "Pd", "Pd", "Pd", "Pd", "Pd", "Pd", "Pd", "Pd", "Pd", "Pd", "Pd", "Pd", "Pd", "Pd", "Pd", "Pd", "Pd", "Pd", "Pd", "Pd", "Pd", "Pd", "Pd", "Pd", "Pd", "Pd", "Pd", "Pd", "Pd", "Pd", "Pd", "Pd", "Pd", "Pd", "Pd", "Pd", "Pd", "Pd", "Pd", "Pd", "Pd", "Pd", "Pd", "Pd", "Pd", "Pd", "Pd", "Pd", "Pd", "Pd", "Pd", "Pd", "Pd", "Pd", "Mo"], "cell": [[8.290332, -2.763444, 0.0], [2.763444, 8.290332, 0.0], [0.0, 0.0, 20.149965]], "positions": [[8.259705, 3.121119, 16.288742], [2.821841, 3.027638, 16.344093], [2.735013, 5.758362, 16.243764], [-0.010016, 0.258199, 16.326452], [8.437058, 0.267307, 16.192824], [9.714882, 4.389827, 18.2688], [4.170038, 4.438539, 18.242467], [6.955009, 1.624831, 18.218968], [1.408153, 1.624573, 18.252826], [1.41083, 4.404642, 18.241643], [0.055644, 0.246163, 0.043495], [8.335358, 0.259042, 0.029259], [8.318216, 3.009741, 0.029372], [2.799166, 3.020345, 0.041577], [2.801316, 5.786443, 0.047337], [1.41612, 1.622237, 1.969445], [1.401173, 4.389312, 1.991133], [9.727583, 4.375322, 1.939683], [4.20065, 4.420042, 1.972433], [6.986905, 1.617957, 2.003836], [2.880269, 3.010675, 3.818599], [2.792207, 5.718569, 3.923891], [5.534018, 2.941395, 3.869758], [8.440176, 0.221667, 4.050587], [8.301212, 3.113845, 3.945088], [9.064785, 2.14779, 13.999589], [2.559252, 3.10319, 13.818155], [10.21282, 4.513509, 14.11101], [6.970807, -0.74695, 14.172323], [1.10087, 0.924608, 14.050805], [2.239385, 5.062594, 11.870161], [4.422772, 3.34906, 11.94466], [6.624058, 1.681424, 12.213564], [8.783779, 0.056023, 12.072626], [8.261164, 3.884602, 12.020612], [6.868623, -0.199932, 10.079456], [0.779084, 0.899879, 10.038812], [8.506507, 1.974849, 10.074243], [2.450346, 3.081405, 10.033127], [10.171297, 4.219758, 10.020436], [8.762212, 0.061866, 8.139472], [2.732051, 1.162695, 8.105841], [2.170483, 5.067925, 8.112923], [4.406794, 3.352572, 8.093348], [6.563261, 1.723316, 8.064924], [2.391846, 3.150593, 6.263841], [10.077223, 4.265538, 6.022071], [6.844863, -0.262465, 6.146091], [0.8632, 0.966013, 6.139173], [8.519162, 1.931596, 6.200347], [2.754799, 0.315927, 16.244348], [8.354229, 5.785509, 16.345159], [5.515032, 0.172369, 16.318609], [5.463756, 3.006056, 16.343731], [5.587976, 5.762272, 16.14089], [4.158579, 1.612678, 18.280879], [6.951034, -1.117453, 18.261721], [4.18308, 7.14674, 18.186537], [6.911363, 4.421187, 18.253354], [4.131814, -1.143722, 18.231658], [5.566711, 3.008808, 0.025539], [5.544262, 5.77674, 0.045745], [2.794215, 0.222595, 0.044268], [8.319743, 5.781765, 0.038164], [5.572651, 0.243518, 0.025123], [6.932497, 4.38373, 1.969185], [4.169597, -1.147224, 1.988272], [4.209205, 1.602176, 1.931953], [6.974111, -1.097468, 1.961085], [4.222999, 7.136473, 2.028878], [8.413042, 5.782687, 3.814812], [5.568172, 0.196825, 3.907366], [0.011672, 0.184974, 3.87088], [5.679515, 5.736859, 4.064589], [2.789486, 0.341895, 3.941395], [3.000849, -0.925706, 13.939269], [7.846506, 5.79341, 13.847495], [4.456208, 1.349323, 14.128403], [3.957788, 5.364364, 13.944732], [6.162605, 3.854464, 13.953205], [4.979167, -0.470805, 12.045487], [7.156027, -2.175129, 11.954295], [3.808143, 7.286171, 11.995467], [5.993845, 5.606913, 11.901532], [2.754864, 1.135949, 11.950926], [4.114349, 5.327608, 9.993576], [6.337199, 3.619024, 10.056006], [2.999213, -0.74362, 10.021611], [7.968023, 5.873291, 10.04592], [4.701116, 1.430131, 10.060519], [6.019127, 5.591661, 8.135088], [8.249159, 3.909419, 8.110484], [4.946214, -0.440702, 8.103669], [7.137258, -2.153887, 8.09077], [3.778361, 7.271768, 8.050992], [7.903524, 5.9177, 6.254903], [4.560099, 1.49526, 6.014756], [4.081595, 5.268548, 6.164169], [6.395336, 3.718668, 6.140186], [2.980931, -0.821832, 6.204747], [6.845632, 1.625242, 14.758631]]}}], "run_times": ["r²SCAN equation of state in the DFT code (1 atoms): 6 s on 16 vCPUs (AMD EPYC).", "vibrations with the learned potential PET-OMat (108 atoms): 68 s on 16 vCPUs (Intel Xeon).", "search for sites, and vibrations, with the learned potential PET-OMat, 4 runs (88 to 108 atoms): 106 to 246 s each on 16 vCPUs (AMD EPYC, Intel Xeon).", "r²SCAN relaxation, 16 runs (88 to 108 atoms): 31 to 926 s each on 16 vCPUs (AMD EPYC, Intel Xeon).", "search for the boundary's structure with the learned potential PET-OMat, 3 runs (88 to 100 atoms): 54 to 67 s each on 16 vCPUs (AMD EPYC, Intel Xeon)."]}